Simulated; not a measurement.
{"material": "K in Co at 400 K", "family": "solutes at the grain boundaries of liners, plugs and other chip metals", "design": {"metal": "Co", "solute": "K", "kelvin": 400}, "subject": "A solute's segregation to high-angle grain boundaries of a metal", "method": "The DFT code: r²SCAN with PAW at 420 eV and Gaussian smearing of 0.2 eV, extrapolated to none, with spin where the host is Co, and a starting spin on solutes that may keep one. One solute lies in a crystal of 96 to 128 atoms, or at one of three high-angle boundaries in a periodic bicrystal of 80 to 112. The learned potential PET-OMat (or PET-MAD, for Ti, and for O and F in Co, Mo and W) picks up to four sites at each, and DFT relaxes them. The boundaries' widths, the harmonic vibrations and the thermal expansion come from such a potential. White and Coghlan's isotherm combines the sites. Each energy is corrected, from DFT's stress, for the strain that the cell would release if the grain could swell or the boundary widen. The boundary's stiffness is the potential's.", "check_against_measurements": {"summary": "No usable free energy of one solute was found measured in any of these metals, so the checks are on others. On fourteen pairs in Cu, Ni, Al, Pt and Nb, the change between two solutes was 0.28 eV off, against 0.46 for predicting no change, and on ten in Fe it was 0.55 against 0.35, mostly since P and S were 1.1 and 0.7 eV too strong, with nearly every large change in the right direction. The measured values were about 0.6 of ours, so the error grows with the strength. Four pairs in hcp metals were checked, which is too few for a verdict. Ca and Y in Mg (−0.37 and −0.25 eV) were near the −0.32 and −0.27 that we derived from single boundaries' profiles (Mouhib 2024, whose own value from the peak is about −0.16, and Robson 2016). Co and Cr in Zr were too strong by 1.2 and 0.5 eV, against tracer diffusion's −0.07 and 0 (Corvalán Moya 2007), and the cause is unchecked. In an as-grown Ru film, which needn't be at equilibrium, one impurity that segregates in our calculation wasn't enriched at the boundaries (Wang and co-workers). Nothing checks the deepest site or the added volume, and the clean boundaries' energies, which the reports print, failed a check against hot metals, by threefold in W and Mo.", "properties": {"free energy of segregation to the boundaries": {"bar": "unchecked", "least_change_taken_as_resolved": "0.7 eV"}}, "failed": {"a clean boundary's energy": "an error in a change of 0.60 in the logarithm, against a bar of 0.30 and 0.50 for predicting no change"}}, "limits": "Three ordered boundaries stand for a polycrystal's. The sites fill independently, so solutes neither attract nor repel one another, beyond their own images 5 to 10 Å away. Whether the solute would dissolve or precipitate isn't tested. A site is set aside if the boundary rebuilds around it and stays so without the solute. In the small cell one grain can slide about 1 Å towards a solute. Such sites are kept, and their number is rough. A solute with no preference comes out near −0.05 eV, since the sites that are counted can make several monolayers. The boundaries in Ti, hcp Co and Au include twins or other boundaries of low energy, since some that are more general rebuild in the potential. r²SCAN in the DFT code gives hcp Co a fault of −75 mJ/m², against a measured 27 (Korner 1983), and magnetises Pd, which is held nonmagnetic here. The causes are unchecked. A solute with spin starts from one state in each cell, and no lower one is sought. In test cells of non-magnetic metals, of which only Cu's had a grain boundary, other starts lowered none by more than 0.13 eV, except Co in Au (0.7 eV). At the twist boundaries of Ti and hcp Co, the k-mesh lacks some of the cell's symmetry along its long axis, which the DFT code may warn of. The effect wasn't measured.", "values": [{"property": "volume that one dissolved atom adds", "value": 12.965, "unit": "Å³"}, {"property": "free energy of segregation to the boundaries", "value": -2.553, "unit": "eV"}, {"property": "segregation energy at the deepest site that was calculated", "value": -2.936, "unit": "eV"}], "free_energy_of_segregation_eV_by_kelvin": {"400": -2.553, "500": -2.575, "600": -2.6, "700": -2.628, "800": -2.66, "900": -2.694}, "report": "Co is fcc here, with a = 3.514 Å and a bulk modulus of 210 GPa, and is ferromagnetic, with 1.95 µB an atom.\nIn the grain, K (in place of one Co, 12 neighbours at 2.64 Å and the next at 3.49) changes the volume by +12.97 Å³, or +120% of one Co atom's. The learned potential PET-OMat relaxed that cell, and r²SCAN relaxed it further.\nThe energy to move one K from the grain to each site, without vibrations, so that a negative one attracts it. The learned potential PET-OMat picked and first relaxed these sites, and r²SCAN in the DFT code relaxed them further wherever its forces asked for that. A site's number names a place in that clean boundary, and is the same for every solute in this metal. Its count can take in other sites that are nearly alike.\n  Σ5(210) tilt, clean 1.48 J/m² at 0 K:\n    -2.32 eV, counted as 7.2 sites/nm² (in place of one Co, 1.3 Å from site 3, 3 neighbours at 2.35–2.61 Å and the next at 2.92)\n    -2.16 eV, counted as 7.2 sites/nm² (interstitial, 13 neighbours at 2.69–3.02 Å and the next at 3.47)\n    -2.00 eV, counted as 14.5 sites/nm² (in place of one Co, 0.5 Å from site 2, 16 neighbours at 2.63–3.29 Å and the next at 3.56)\n    -1.97 eV, counted as 7.2 sites/nm² (in place of one Co, 0.1 Å from site 3, 12 neighbours at 2.73–2.80 Å and the next at 3.49)\n    Sites set aside, since the metal stayed rebuilt in the potential once the solute was gone: 1.\n  Σ5(310) tilt, clean 1.42 J/m² at 0 K:\n    -2.94 eV, counted as 10.2 sites/nm² (in place of one Co, 1.2 Å from site 4, 20 neighbours at 2.78–3.62 Å and the next at 3.89)\n    -2.48 eV, counted as 5.1 sites/nm² (in place of one Co, 0.2 Å from site 2, 14 neighbours at 2.68–2.97 Å and the next at 3.37)\n    -2.04 eV, counted as 10.2 sites/nm² (in place of one Co, 1.0 Å from site 6, 16 neighbours at 2.50–3.46 Å and the next at 3.60)\n  Σ5(100) twist, clean 1.22 J/m² at 0 K:\n    -1.94 eV, counted as 16.2 sites/nm² (in place of one Co, with the grains slid, 10 neighbours at 2.43–2.86 Å and the next at 3.12)\n    -1.84 eV, counted as 3.2 sites/nm² (in place of one Co, 0.2 Å from site 5, 12 neighbours at 2.63–2.92 Å and the next at 3.22)\n    -1.82 eV, counted as 3.2 sites/nm² (in place of one Co, 0.0 Å from site 5, 12 neighbours at 2.72–2.89 Å and the next at 3.23), with an unstable mode in the potential\n    Sites set aside, since the metal stayed rebuilt in the potential once the solute was gone: 2.\nTo the three boundaries together, at 400 K and a quarter of a monolayer, the free energy of segregation is -2.55 eV. It would be -2.41 without the vibrations and thermal expansion, which are the learned potential's, on the structures that it relaxed.", "cells": [{"cell": "clean grain", "dft_version": "0.2.0", "k_mesh": [6, 6, 6], "energy_eV": -554207.6411889852, "stress_GPa": [[0.1289, 0.0, -0.0], [0.0, 0.1289, 0.0], [-0.0, 0.0, 0.1289]], "total_site_moment_bohr_magnetons": 210.28, "start_made_by": "the ideal lattice", "start_angstrom": {"symbols": ["Co", "Co", "Co", "Co", "Co", "Co", "Co", "Co", "Co", "Co", "Co", "Co", "Co", "Co", "Co", "Co", "Co", "Co", "Co", "Co", "Co", "Co", "Co", "Co", "Co", "Co", "Co", "Co", "Co", "Co", "Co", "Co", "Co", "Co", "Co", "Co", "Co", "Co", "Co", "Co", "Co", "Co", "Co", "Co", "Co", "Co", "Co", "Co", "Co", "Co", "Co", "Co", "Co", "Co", "Co", "Co", "Co", "Co", "Co", "Co", "Co", "Co", "Co", "Co", "Co", "Co", "Co", "Co", "Co", "Co", "Co", "Co", "Co", "Co", "Co", "Co", "Co", "Co", "Co", "Co", "Co", "Co", "Co", "Co", "Co", "Co", "Co", "Co", "Co", "Co", "Co", "Co", "Co", "Co", "Co", "Co", "Co", "Co", "Co", "Co", "Co", "Co", "Co", "Co", "Co", "Co", "Co", "Co"], "cell": [[10.5414, 0.0, 0.0], [0.0, 10.5414, 0.0], [0.0, 0.0, 10.5414]], "positions": [[0.0, 0.0, 0.0], [0.0, 1.7569, 1.7569], [1.7569, 0.0, 1.7569], [1.7569, 1.7569, 0.0], [0.0, 0.0, 3.5138], [0.0, 1.7569, 5.2707], [1.7569, 0.0, 5.2707], [1.7569, 1.7569, 3.5138], [0.0, 0.0, 7.0276], [0.0, 1.7569, 8.7845], [1.7569, 0.0, 8.7845], [1.7569, 1.7569, 7.0276], [0.0, 3.5138, 0.0], [0.0, 5.2707, 1.7569], [1.7569, 3.5138, 1.7569], [1.7569, 5.2707, 0.0], [0.0, 3.5138, 3.5138], [0.0, 5.2707, 5.2707], [1.7569, 3.5138, 5.2707], [1.7569, 5.2707, 3.5138], [0.0, 3.5138, 7.0276], [0.0, 5.2707, 8.7845], [1.7569, 3.5138, 8.7845], [1.7569, 5.2707, 7.0276], [0.0, 7.0276, 0.0], [0.0, 8.7845, 1.7569], [1.7569, 7.0276, 1.7569], [1.7569, 8.7845, 0.0], [0.0, 7.0276, 3.5138], [0.0, 8.7845, 5.2707], [1.7569, 7.0276, 5.2707], [1.7569, 8.7845, 3.5138], [0.0, 7.0276, 7.0276], [0.0, 8.7845, 8.7845], [1.7569, 7.0276, 8.7845], [1.7569, 8.7845, 7.0276], [3.5138, 0.0, 0.0], [3.5138, 1.7569, 1.7569], [5.2707, 0.0, 1.7569], [5.2707, 1.7569, 0.0], [3.5138, 0.0, 3.5138], [3.5138, 1.7569, 5.2707], [5.2707, 0.0, 5.2707], [5.2707, 1.7569, 3.5138], [3.5138, 0.0, 7.0276], [3.5138, 1.7569, 8.7845], [5.2707, 0.0, 8.7845], [5.2707, 1.7569, 7.0276], [3.5138, 3.5138, 0.0], [3.5138, 5.2707, 1.7569], [5.2707, 3.5138, 1.7569], [5.2707, 5.2707, 0.0], [3.5138, 3.5138, 3.5138], [3.5138, 5.2707, 5.2707], [5.2707, 3.5138, 5.2707], [5.2707, 5.2707, 3.5138], [3.5138, 3.5138, 7.0276], [3.5138, 5.2707, 8.7845], [5.2707, 3.5138, 8.7845], [5.2707, 5.2707, 7.0276], [3.5138, 7.0276, 0.0], [3.5138, 8.7845, 1.7569], [5.2707, 7.0276, 1.7569], [5.2707, 8.7845, 0.0], [3.5138, 7.0276, 3.5138], [3.5138, 8.7845, 5.2707], [5.2707, 7.0276, 5.2707], [5.2707, 8.7845, 3.5138], [3.5138, 7.0276, 7.0276], [3.5138, 8.7845, 8.7845], [5.2707, 7.0276, 8.7845], [5.2707, 8.7845, 7.0276], [7.0276, 0.0, 0.0], [7.0276, 1.7569, 1.7569], [8.7845, 0.0, 1.7569], [8.7845, 1.7569, 0.0], [7.0276, 0.0, 3.5138], [7.0276, 1.7569, 5.2707], [8.7845, 0.0, 5.2707], [8.7845, 1.7569, 3.5138], [7.0276, 0.0, 7.0276], [7.0276, 1.7569, 8.7845], [8.7845, 0.0, 8.7845], [8.7845, 1.7569, 7.0276], [7.0276, 3.5138, 0.0], [7.0276, 5.2707, 1.7569], [8.7845, 3.5138, 1.7569], [8.7845, 5.2707, 0.0], [7.0276, 3.5138, 3.5138], [7.0276, 5.2707, 5.2707], [8.7845, 3.5138, 5.2707], [8.7845, 5.2707, 3.5138], [7.0276, 3.5138, 7.0276], [7.0276, 5.2707, 8.7845], [8.7845, 3.5138, 8.7845], [8.7845, 5.2707, 7.0276], [7.0276, 7.0276, 0.0], [7.0276, 8.7845, 1.7569], [8.7845, 7.0276, 1.7569], [8.7845, 8.7845, 0.0], [7.0276, 7.0276, 3.5138], [7.0276, 8.7845, 5.2707], [8.7845, 7.0276, 5.2707], [8.7845, 8.7845, 3.5138], [7.0276, 7.0276, 7.0276], [7.0276, 8.7845, 8.7845], [8.7845, 7.0276, 8.7845], [8.7845, 8.7845, 7.0276]]}, "relaxed_by_dft_angstrom": {"symbols": ["Co", "Co", "Co", "Co", "Co", "Co", "Co", "Co", "Co", "Co", "Co", "Co", "Co", "Co", "Co", "Co", "Co", "Co", "Co", "Co", "Co", "Co", "Co", "Co", "Co", "Co", "Co", "Co", "Co", "Co", "Co", "Co", "Co", "Co", "Co", "Co", "Co", "Co", "Co", "Co", "Co", "Co", "Co", "Co", "Co", "Co", "Co", "Co", "Co", "Co", "Co", "Co", "Co", "Co", "Co", "Co", "Co", "Co", "Co", "Co", "Co", "Co", "Co", "Co", "Co", "Co", "Co", "Co", "Co", "Co", "Co", "Co", "Co", "Co", "Co", "Co", "Co", "Co", "Co", "Co", "Co", "Co", "Co", "Co", "Co", "Co", "Co", "Co", "Co", "Co", "Co", "Co", "Co", "Co", "Co", "Co", "Co", "Co", "Co", "Co", "Co", "Co", "Co", "Co", "Co", "Co", "Co", "Co"], "cell": [[10.5414, 0.0, 0.0], [0.0, 10.5414, 0.0], [0.0, 0.0, 10.5414]], "positions": [[0.0, 0.0, 0.0], [0.0, 1.7569, 1.7569], [1.7569, 0.0, 1.7569], [1.7569, 1.7569, 0.0], [0.0, 0.0, 3.5138], [0.0, 1.7569, 5.2707], [1.7569, 0.0, 5.2707], [1.7569, 1.7569, 3.5138], [0.0, 0.0, 7.0276], [0.0, 1.7569, 8.7845], [1.7569, 0.0, 8.7845], [1.7569, 1.7569, 7.0276], [0.0, 3.5138, 0.0], [0.0, 5.2707, 1.7569], [1.7569, 3.5138, 1.7569], [1.7569, 5.2707, 0.0], [0.0, 3.5138, 3.5138], [0.0, 5.2707, 5.2707], [1.7569, 3.5138, 5.2707], [1.7569, 5.2707, 3.5138], [0.0, 3.5138, 7.0276], [0.0, 5.2707, 8.7845], [1.7569, 3.5138, 8.7845], [1.7569, 5.2707, 7.0276], [0.0, 7.0276, 0.0], [0.0, 8.7845, 1.7569], [1.7569, 7.0276, 1.7569], [1.7569, 8.7845, 0.0], [0.0, 7.0276, 3.5138], [0.0, 8.7845, 5.2707], [1.7569, 7.0276, 5.2707], [1.7569, 8.7845, 3.5138], [0.0, 7.0276, 7.0276], [0.0, 8.7845, 8.7845], [1.7569, 7.0276, 8.7845], [1.7569, 8.7845, 7.0276], [3.5138, 0.0, 0.0], [3.5138, 1.7569, 1.7569], [5.2707, 0.0, 1.7569], [5.2707, 1.7569, 0.0], [3.5138, 0.0, 3.5138], [3.5138, 1.7569, 5.2707], [5.2707, 0.0, 5.2707], [5.2707, 1.7569, 3.5138], [3.5138, 0.0, 7.0276], [3.5138, 1.7569, 8.7845], [5.2707, 0.0, 8.7845], [5.2707, 1.7569, 7.0276], [3.5138, 3.5138, 0.0], [3.5138, 5.2707, 1.7569], [5.2707, 3.5138, 1.7569], [5.2707, 5.2707, 0.0], [3.5138, 3.5138, 3.5138], [3.5138, 5.2707, 5.2707], [5.2707, 3.5138, 5.2707], [5.2707, 5.2707, 3.5138], [3.5138, 3.5138, 7.0276], [3.5138, 5.2707, 8.7845], [5.2707, 3.5138, 8.7845], [5.2707, 5.2707, 7.0276], [3.5138, 7.0276, 0.0], [3.5138, 8.7845, 1.7569], [5.2707, 7.0276, 1.7569], [5.2707, 8.7845, 0.0], [3.5138, 7.0276, 3.5138], [3.5138, 8.7845, 5.2707], [5.2707, 7.0276, 5.2707], [5.2707, 8.7845, 3.5138], [3.5138, 7.0276, 7.0276], [3.5138, 8.7845, 8.7845], [5.2707, 7.0276, 8.7845], [5.2707, 8.7845, 7.0276], [7.0276, 0.0, 0.0], [7.0276, 1.7569, 1.7569], [8.7845, 0.0, 1.7569], [8.7845, 1.7569, 0.0], [7.0276, 0.0, 3.5138], [7.0276, 1.7569, 5.2707], [8.7845, 0.0, 5.2707], [8.7845, 1.7569, 3.5138], [7.0276, 0.0, 7.0276], [7.0276, 1.7569, 8.7845], [8.7845, 0.0, 8.7845], [8.7845, 1.7569, 7.0276], [7.0276, 3.5138, 0.0], [7.0276, 5.2707, 1.7569], [8.7845, 3.5138, 1.7569], [8.7845, 5.2707, 0.0], [7.0276, 3.5138, 3.5138], [7.0276, 5.2707, 5.2707], [8.7845, 3.5138, 5.2707], [8.7845, 5.2707, 3.5138], [7.0276, 3.5138, 7.0276], [7.0276, 5.2707, 8.7845], [8.7845, 3.5138, 8.7845], [8.7845, 5.2707, 7.0276], [7.0276, 7.0276, 0.0], [7.0276, 8.7845, 1.7569], [8.7845, 7.0276, 1.7569], [8.7845, 8.7845, 0.0], [7.0276, 7.0276, 3.5138], [7.0276, 8.7845, 5.2707], [8.7845, 7.0276, 5.2707], [8.7845, 8.7845, 3.5138], [7.0276, 7.0276, 7.0276], [7.0276, 8.7845, 8.7845], [8.7845, 7.0276, 8.7845], [8.7845, 8.7845, 7.0276]]}}, {"cell": "grain with one K", "site": "in place of one Co, 12 neighbours at 2.64 Å and the next at 3.49", "energy_from_the_grain_eV": 0.0, "dft_version": "0.2.0", "k_mesh": [6, 6, 6], "energy_eV": -550612.1080138817, "stress_GPa": [[-2.1944, 0.0, -0.0], [0.0, -2.1944, -0.0], [-0.0, -0.0, -2.1944]], "total_site_moment_bohr_magnetons": 207.45, "start_made_by": "relaxation in the learned potential PET-OMat", "start_angstrom": {"symbols": ["K", "Co", "Co", "Co", "Co", "Co", "Co", "Co", "Co", "Co", "Co", "Co", "Co", "Co", "Co", "Co", "Co", "Co", "Co", "Co", "Co", "Co", "Co", "Co", "Co", "Co", "Co", "Co", "Co", "Co", "Co", "Co", "Co", "Co", "Co", "Co", "Co", "Co", "Co", "Co", "Co", "Co", "Co", "Co", "Co", "Co", "Co", "Co", "Co", "Co", "Co", "Co", "Co", "Co", "Co", "Co", "Co", "Co", "Co", "Co", "Co", "Co", "Co", "Co", "Co", "Co", "Co", "Co", "Co", "Co", "Co", "Co", "Co", "Co", "Co", "Co", "Co", "Co", "Co", "Co", "Co", "Co", "Co", "Co", "Co", "Co", "Co", "Co", "Co", "Co", "Co", "Co", "Co", "Co", "Co", "Co", "Co", "Co", "Co", "Co", "Co", "Co", "Co", "Co", "Co", "Co", "Co", "Co"], "cell": [[10.5414, 0.0, 0.0], [0.0, 10.5414, 0.0], [0.0, 0.0, 10.5414]], "positions": [[0.001141, 0.002503, 0.005775], [0.001141, 1.886094, 1.889366], [1.884732, 0.002503, 1.889366], [1.884732, 1.886094, 0.005775], [0.001141, 0.002503, 3.472395], [0.001141, 1.751534, 5.276475], [1.750172, 0.002503, 5.276475], [1.774012, 1.775374, 3.539201], [0.001141, 0.002503, 7.080556], [0.001141, 1.886094, 8.663584], [1.884732, 0.002503, 8.663584], [1.774012, 1.775374, 7.013749], [0.001141, 3.469122, 0.005775], [0.001141, 5.273203, 1.754806], [1.774012, 3.535929, 1.778646], [1.750172, 5.273203, 0.005775], [0.001141, 3.542032, 3.545305], [0.001141, 5.273203, 5.276475], [1.766313, 3.527723, 5.276475], [1.766313, 5.273203, 3.530995], [0.001141, 3.542032, 7.007646], [0.001141, 5.273203, 8.798144], [1.774012, 3.535929, 8.774304], [1.766313, 5.273203, 7.021955], [0.001141, 7.077284, 0.005775], [0.001141, 8.660312, 1.889366], [1.774012, 7.010477, 1.778646], [1.884732, 8.660312, 0.005775], [0.001141, 7.004373, 3.545305], [0.001141, 8.794872, 5.276475], [1.766313, 7.018683, 5.276475], [1.774012, 8.771032, 3.539201], [0.001141, 7.004373, 7.007646], [0.001141, 8.660312, 8.663584], [1.774012, 7.010477, 8.774304], [1.774012, 8.771032, 7.013749], [3.467761, 0.002503, 0.005775], [3.534567, 1.775374, 1.778646], [5.271841, 0.002503, 1.754806], [5.271841, 1.751534, 0.005775], [3.540671, 0.002503, 3.545305], [3.526362, 1.767674, 5.276475], [5.271841, 0.002503, 5.276475], [5.271841, 1.767674, 3.530995], [3.540671, 0.002503, 7.007646], [3.534567, 1.775374, 8.774304], [5.271841, 0.002503, 8.798144], [5.271841, 1.767674, 7.021955], [3.540671, 3.542032, 0.005775], [3.526362, 5.273203, 1.770947], [5.271841, 3.527723, 1.770947], [5.271841, 5.273203, 0.005775], [3.523428, 3.52479, 3.528062], [3.51961, 5.273203, 5.276475], [5.271841, 3.520971, 5.276475], [5.271841, 5.273203, 3.524243], [3.523428, 3.52479, 7.024888], [3.526362, 5.273203, 8.782004], [5.271841, 3.527723, 8.782004], [5.271841, 5.273203, 7.028707], [3.540671, 7.004373, 0.005775], [3.534567, 8.771032, 1.778646], [5.271841, 7.018683, 1.770947], [5.271841, 8.794872, 0.005775], [3.523428, 7.021616, 3.528062], [3.526362, 8.778731, 5.276475], [5.271841, 7.025435, 5.276475], [5.271841, 8.778731, 3.530995], [3.523428, 7.021616, 7.024888], [3.534567, 8.771032, 8.774304], [5.271841, 7.018683, 8.782004], [5.271841, 8.778731, 7.021955], [7.075922, 0.002503, 0.005775], [7.009116, 1.775374, 1.778646], [8.658951, 0.002503, 1.889366], [8.658951, 1.886094, 0.005775], [7.003012, 0.002503, 3.545305], [7.017321, 1.767674, 5.276475], [8.79351, 0.002503, 5.276475], [8.769671, 1.775374, 3.539201], [7.003012, 0.002503, 7.007646], [7.009116, 1.775374, 8.774304], [8.658951, 0.002503, 8.663584], [8.769671, 1.775374, 7.013749], [7.003012, 3.542032, 0.005775], [7.017321, 5.273203, 1.770947], [8.769671, 3.535929, 1.778646], [8.79351, 5.273203, 0.005775], [7.020255, 3.52479, 3.528062], [7.024073, 5.273203, 5.276475], [8.77737, 3.527723, 5.276475], [8.77737, 5.273203, 3.530995], [7.020255, 3.52479, 7.024888], [7.017321, 5.273203, 8.782004], [8.769671, 3.535929, 8.774304], [8.77737, 5.273203, 7.021955], [7.003012, 7.004373, 0.005775], [7.009116, 8.771032, 1.778646], [8.769671, 7.010477, 1.778646], [8.658951, 8.660312, 0.005775], [7.020255, 7.021616, 3.528062], [7.017321, 8.778731, 5.276475], [8.77737, 7.018683, 5.276475], [8.769671, 8.771032, 3.539201], [7.020255, 7.021616, 7.024888], [7.009116, 8.771032, 8.774304], [8.769671, 7.010477, 8.774304], [8.769671, 8.771032, 7.013749]]}, "relaxed_by_dft_angstrom": {"symbols": ["K", "Co", "Co", "Co", "Co", "Co", "Co", "Co", "Co", "Co", "Co", "Co", "Co", "Co", "Co", "Co", "Co", "Co", "Co", "Co", "Co", "Co", "Co", "Co", "Co", "Co", "Co", "Co", "Co", "Co", "Co", "Co", "Co", "Co", "Co", "Co", "Co", "Co", "Co", "Co", "Co", "Co", "Co", "Co", "Co", "Co", "Co", "Co", "Co", "Co", "Co", "Co", "Co", "Co", "Co", "Co", "Co", "Co", "Co", "Co", "Co", "Co", "Co", "Co", "Co", "Co", "Co", "Co", "Co", "Co", "Co", "Co", "Co", "Co", "Co", "Co", "Co", "Co", "Co", "Co", "Co", "Co", "Co", "Co", "Co", "Co", "Co", "Co", "Co", "Co", "Co", "Co", "Co", "Co", "Co", "Co", "Co", "Co", "Co", "Co", "Co", "Co", "Co", "Co", "Co", "Co", "Co", "Co"], "cell": [[10.5414, 0.0, 0.0], [0.0, 10.5414, 0.0], [0.0, 0.0, 10.5414]], "positions": [[0.001141, 0.002503, 0.005775], [0.001141, 1.867354, 1.870626], [1.865993, 0.002503, 1.870626], [1.865993, 1.867354, 0.005775], [0.001141, 0.002503, 3.494457], [0.001141, 1.757875, 5.276475], [1.756513, 0.002503, 5.276475], [1.775707, 1.777068, 3.536562], [0.001141, 0.002503, 7.058493], [0.001141, 1.867354, 8.682324], [1.865993, 0.002503, 8.682324], [1.775707, 1.777068, 7.016388], [0.001141, 3.491185, 0.005775], [0.001141, 5.273203, 1.761147], [1.775707, 3.53329, 1.78034], [1.756513, 5.273203, 0.005775], [0.001141, 3.541339, 3.544611], [0.001141, 5.273203, 5.276475], [1.766512, 3.52632, 5.276475], [1.766512, 5.273203, 3.529592], [0.001141, 3.541339, 7.008339], [0.001141, 5.273203, 8.791803], [1.775707, 3.53329, 8.77261], [1.766512, 5.273203, 7.023358], [0.001141, 7.055221, 0.005775], [0.001141, 8.679052, 1.870626], [1.775707, 7.013116, 1.78034], [1.865993, 8.679052, 0.005775], [0.001141, 7.005067, 3.544611], [0.001141, 8.788531, 5.276475], [1.766512, 7.020086, 5.276475], [1.775707, 8.769338, 3.536562], [0.001141, 7.005067, 7.008339], [0.001141, 8.679052, 8.682324], [1.775707, 7.013116, 8.77261], [1.775707, 8.769338, 7.016388], [3.489823, 0.002503, 0.005775], [3.531928, 1.777068, 1.78034], [5.271841, 0.002503, 1.761147], [5.271841, 1.757875, 0.005775], [3.539977, 0.002503, 3.544611], [3.524959, 1.767874, 5.276475], [5.271841, 0.002503, 5.276475], [5.271841, 1.767874, 3.529592], [3.539977, 0.002503, 7.008339], [3.531928, 1.777068, 8.77261], [5.271841, 0.002503, 8.791803], [5.271841, 1.767874, 7.023358], [3.539977, 3.541339, 0.005775], [3.524959, 5.273203, 1.771146], [5.271841, 3.52632, 1.771146], [5.271841, 5.273203, 0.005775], [3.523354, 3.524716, 3.527988], [3.521678, 5.273203, 5.276475], [5.271841, 3.523039, 5.276475], [5.271841, 5.273203, 3.526312], [3.523354, 3.524716, 7.024962], [3.524959, 5.273203, 8.781804], [5.271841, 3.52632, 8.781804], [5.271841, 5.273203, 7.026639], [3.539977, 7.005067, 0.005775], [3.531928, 8.769338, 1.78034], [5.271841, 7.020086, 1.771146], [5.271841, 8.788531, 0.005775], [3.523354, 7.02169, 3.527988], [3.524959, 8.778532, 5.276475], [5.271841, 7.023366, 5.276475], [5.271841, 8.778532, 3.529592], [3.523354, 7.02169, 7.024962], [3.531928, 8.769338, 8.77261], [5.271841, 7.020086, 8.781804], [5.271841, 8.778532, 7.023358], [7.05386, 0.002503, 0.005775], [7.011754, 1.777068, 1.78034], [8.67769, 0.002503, 1.870626], [8.67769, 1.867354, 0.005775], [7.003705, 0.002503, 3.544611], [7.018724, 1.767874, 5.276475], [8.787169, 0.002503, 5.276475], [8.767976, 1.777068, 3.536562], [7.003705, 0.002503, 7.008339], [7.011754, 1.777068, 8.77261], [8.67769, 0.002503, 8.682324], [8.767976, 1.777068, 7.016388], [7.003705, 3.541339, 0.005775], [7.018724, 5.273203, 1.771146], [8.767976, 3.53329, 1.78034], [8.787169, 5.273203, 0.005775], [7.020328, 3.524716, 3.527988], [7.022005, 5.273203, 5.276475], [8.777171, 3.52632, 5.276475], [8.777171, 5.273203, 3.529592], [7.020328, 3.524716, 7.024962], [7.018724, 5.273203, 8.781804], [8.767976, 3.53329, 8.77261], [8.777171, 5.273203, 7.023358], [7.003705, 7.005067, 0.005775], [7.011754, 8.769338, 1.78034], [8.767976, 7.013116, 1.78034], [8.67769, 8.679052, 0.005775], [7.020328, 7.02169, 3.527988], [7.018724, 8.778532, 5.276475], [8.777171, 7.020086, 5.276475], [8.767976, 8.769338, 3.536562], [7.020328, 7.02169, 7.024962], [7.011754, 8.769338, 8.77261], [8.767976, 7.013116, 8.77261], [8.767976, 8.769338, 7.016388]]}}, {"cell": "clean Σ5(210) tilt boundary", "dft_version": "0.2.0", "k_mesh": [5, 4, 2], "energy_eV": -451566.4246210194, "stress_GPa": [[1.6314, -0.0106, 0.0351], [-0.0106, 3.216, 0.0229], [0.0351, 0.0229, 0.1059]], "total_site_moment_bohr_magnetons": 171.86, "start_made_by": "relaxation in the learned potential PET-OMat", "start_angstrom": {"symbols": ["Co", "Co", "Co", "Co", "Co", "Co", "Co", "Co", "Co", "Co", "Co", "Co", "Co", "Co", "Co", "Co", "Co", "Co", "Co", "Co", "Co", "Co", "Co", "Co", "Co", "Co", "Co", "Co", "Co", "Co", "Co", "Co", "Co", "Co", "Co", "Co", "Co", "Co", "Co", "Co", "Co", "Co", "Co", "Co", "Co", "Co", "Co", "Co", "Co", "Co", "Co", "Co", "Co", "Co", "Co", "Co", "Co", "Co", "Co", "Co", "Co", "Co", "Co", "Co", "Co", "Co", "Co", "Co", "Co", "Co", "Co", "Co", "Co", "Co", "Co", "Co", "Co", "Co", "Co", "Co", "Co", "Co", "Co", "Co", "Co", "Co", "Co", "Co"], "cell": [[7.0276, 0.0, 0.0], [0.0, 7.857096, -0.0], [-1.7569, -0.78571, 17.805987]], "positions": [[1.753147, 3.133728, 14.070207], [3.510207, 4.693011, 14.590036], [1.753363, 6.259583, 15.442981], [1.753302, 3.944539, 16.295298], [3.510115, 5.486709, 17.005949], [5.267083, -0.78548, 17.817278], [1.753352, 1.585137, 0.82262], [3.510165, 3.127307, 1.533271], [3.510104, 0.812263, 2.385587], [1.75326, 2.378835, 3.238532], [3.510319, 3.938118, 3.758361], [1.752694, 5.520577, 12.975297], [1.753119, 3.137698, 11.877654], [3.509909, 4.696283, 11.354159], [3.509965, 2.325697, 10.513047], [1.753144, 3.947771, 9.649158], [1.753283, 1.571649, 8.914284], [3.510322, 3.124075, 8.17941], [1.753502, 4.74615, 7.315522], [1.753558, 2.375563, 6.474409], [3.510348, 3.934149, 5.950914], [3.510773, 1.551269, 4.853271], [3.510047, 7.062276, 14.070207], [5.267107, 0.764463, 14.590036], [3.510263, 2.331036, 15.442981], [3.510202, 0.015991, 16.295298], [5.267015, 1.558161, 17.005949], [-0.003617, 3.143068, 17.817278], [3.510252, 5.513685, 0.82262], [5.267065, 7.055855, 1.533271], [5.267004, 4.740811, 2.385587], [3.51016, 6.307383, 3.238532], [5.267219, 0.00957, 3.758361], [3.509594, 1.59203, 12.975297], [3.510019, 7.066245, 11.877654], [5.266809, 0.767735, 11.354159], [5.266865, 6.254244, 10.513047], [3.510044, 0.019223, 9.649158], [3.510183, 5.500197, 8.914284], [5.267222, 7.052623, 8.17941], [3.510402, 0.817602, 7.315522], [3.510458, 6.304111, 6.474409], [5.267248, 0.005601, 5.950914], [5.267673, 5.479817, 4.853271], [5.266947, 3.133728, 14.070207], [-0.003593, 4.693011, 14.590036], [5.267163, 6.259583, 15.442981], [5.267102, 3.944539, 16.295298], [-0.003685, 5.486709, 17.005949], [1.753283, -0.78548, 17.817278], [5.267152, 1.585137, 0.82262], [-0.003635, 3.127307, 1.533271], [-0.003696, 0.812263, 2.385587], [5.26706, 2.378835, 3.238532], [-0.003481, 3.938118, 3.758361], [5.266494, 5.520577, 12.975297], [5.266919, 3.137698, 11.877654], [-0.003891, 4.696283, 11.354159], [-0.003835, 2.325697, 10.513047], [5.266944, 3.947771, 9.649158], [5.267083, 1.571649, 8.914284], [-0.003478, 3.124075, 8.17941], [5.267302, 4.74615, 7.315522], [5.267358, 2.375563, 6.474409], [-0.003452, 3.934149, 5.950914], [-0.003027, 1.551269, 4.853271], [-0.003753, 7.062276, 14.070207], [1.753307, 0.764463, 14.590036], [-0.003537, 2.331036, 15.442981], [-0.003598, 0.015991, 16.295298], [1.753215, 1.558161, 17.005949], [3.510183, 3.143068, 17.817278], [-0.003548, 5.513685, 0.82262], [1.753265, 7.055855, 1.533271], [1.753204, 4.740811, 2.385587], [-0.00364, 6.307383, 3.238532], [1.753419, 0.00957, 3.758361], [-0.004206, 1.59203, 12.975297], [-0.003781, 7.066245, 11.877654], [1.753009, 0.767735, 11.354159], [1.753065, 6.254244, 10.513047], [-0.003756, 0.019223, 9.649158], [-0.003617, 5.500197, 8.914284], [1.753422, 7.052623, 8.17941], [-0.003398, 0.817602, 7.315522], [-0.003342, 6.304111, 6.474409], [1.753448, 0.005601, 5.950914], [1.753873, 5.479817, 4.853271]]}, "relaxed_by_dft_angstrom": {"symbols": ["Co", "Co", "Co", "Co", "Co", "Co", "Co", "Co", "Co", "Co", "Co", "Co", "Co", "Co", "Co", "Co", "Co", "Co", "Co", "Co", "Co", "Co", "Co", "Co", "Co", "Co", "Co", "Co", "Co", "Co", "Co", "Co", "Co", "Co", "Co", "Co", "Co", "Co", "Co", "Co", "Co", "Co", "Co", "Co", "Co", "Co", "Co", "Co", "Co", "Co", "Co", "Co", "Co", "Co", "Co", "Co", "Co", "Co", "Co", "Co", "Co", "Co", "Co", "Co", "Co", "Co", "Co", "Co", "Co", "Co", "Co", "Co", "Co", "Co", "Co", "Co", "Co", "Co", "Co", "Co", "Co", "Co", "Co", "Co", "Co", "Co", "Co", "Co"], "cell": [[7.0276, 0.0, 0.0], [0.0, 7.857096, 0.0], [-1.7569, -0.78571, 17.805987]], "positions": [[1.753403, 3.126752, 14.063715], [3.510309, 4.68473, 14.605615], [1.753304, 6.254845, 15.459917], [1.75337, 3.94184, 16.287407], [3.510266, 5.491234, 17.007361], [5.267083, -0.78548, 17.817278], [1.753201, 1.580612, 0.821207], [3.510097, 3.130007, 1.541161], [3.510163, 0.817001, 2.368651], [1.753158, 2.387116, 3.222953], [3.510063, 3.945094, 3.764853], [1.753025, 5.52484, 12.976732], [1.752983, 3.131037, 11.879602], [3.509924, 4.687573, 11.351225], [3.509956, 2.321942, 10.498071], [1.753191, 3.946679, 9.653115], [1.753283, 1.571649, 8.914284], [3.510276, 3.125167, 8.175454], [1.753511, 4.749904, 7.330497], [1.753543, 2.384273, 6.477343], [3.510484, 3.940809, 5.948966], [3.510442, 1.547006, 4.851836], [3.510303, 7.0553, 14.063715], [5.267209, 0.756182, 14.605615], [3.510204, 2.326297, 15.459917], [3.51027, 0.013292, 16.287407], [5.267166, 1.562686, 17.007361], [-0.003617, 3.143068, 17.817278], [3.510101, 5.50916, 0.821207], [5.266997, 7.058555, 1.541161], [5.267063, 4.745549, 2.368651], [3.510058, 6.315664, 3.222953], [5.266963, 0.016546, 3.764853], [3.509925, 1.596292, 12.976732], [3.509883, 7.059585, 11.879602], [5.266824, 0.759025, 11.351225], [5.266856, 6.25049, 10.498071], [3.510091, 0.018131, 9.653115], [3.510183, 5.500197, 8.914284], [5.267176, 7.053715, 8.175454], [3.510411, 0.821356, 7.330497], [3.510443, 6.312821, 6.477343], [5.267384, 0.012261, 5.948966], [5.267342, 5.475554, 4.851836], [5.267203, 3.126752, 14.063715], [-0.003491, 4.68473, 14.605615], [5.267104, 6.254845, 15.459917], [5.26717, 3.94184, 16.287407], [-0.003534, 5.491234, 17.007361], [1.753283, -0.78548, 17.817278], [5.267001, 1.580612, 0.821207], [-0.003703, 3.130007, 1.541161], [-0.003637, 0.817001, 2.368651], [5.266958, 2.387116, 3.222953], [-0.003737, 3.945094, 3.764853], [5.266825, 5.52484, 12.976732], [5.266783, 3.131037, 11.879602], [-0.003876, 4.687573, 11.351225], [-0.003844, 2.321942, 10.498071], [5.266991, 3.946679, 9.653115], [5.267083, 1.571649, 8.914284], [-0.003524, 3.125167, 8.175454], [5.267311, 4.749904, 7.330497], [5.267343, 2.384273, 6.477343], [-0.003316, 3.940809, 5.948966], [-0.003358, 1.547006, 4.851836], [-0.003497, 7.0553, 14.063715], [1.753409, 0.756182, 14.605615], [-0.003596, 2.326297, 15.459917], [-0.00353, 0.013292, 16.287407], [1.753366, 1.562686, 17.007361], [3.510183, 3.143068, 17.817278], [-0.003699, 5.50916, 0.821207], [1.753197, 7.058555, 1.541161], [1.753263, 4.745549, 2.368651], [-0.003742, 6.315664, 3.222953], [1.753163, 0.016546, 3.764853], [-0.003875, 1.596292, 12.976732], [-0.003917, 7.059585, 11.879602], [1.753024, 0.759025, 11.351225], [1.753056, 6.25049, 10.498071], [-0.003709, 0.018131, 9.653115], [-0.003617, 5.500197, 8.914284], [1.753376, 7.053715, 8.175454], [-0.003389, 0.821356, 7.330497], [-0.003357, 6.312821, 6.477343], [1.753584, 0.012261, 5.948966], [1.753542, 5.475554, 4.851836]]}}, {"cell": "Σ5(210) tilt boundary with one K", "site": "in place of one Co, 1.3 Å from site 3, 3 neighbours at 2.35–2.61 Å and the next at 2.92", "energy_from_the_grain_eV": -2.321, "dft_version": "0.2.0", "k_mesh": [5, 4, 2], "energy_eV": -447972.96776763967, "stress_GPa": [[-2.3871, -0.0071, 0.0153], [-0.0071, -0.526, -1.0144], [0.0153, -1.0144, -5.1343]], "total_site_moment_bohr_magnetons": 168.96, "start_made_by": "relaxation in the learned potential PET-OMat", "start_angstrom": {"symbols": ["Co", "Co", "Co", "Co", "Co", "Co", "Co", "Co", "Co", "Co", "Co", "Co", "Co", "Co", "Co", "Co", "Co", "Co", "Co", "Co", "Co", "Co", "K", "Co", "Co", "Co", "Co", "Co", "Co", "Co", "Co", "Co", "Co", "Co", "Co", "Co", "Co", "Co", "Co", "Co", "Co", "Co", "Co", "Co", "Co", "Co", "Co", "Co", "Co", "Co", "Co", "Co", "Co", "Co", "Co", "Co", "Co", "Co", "Co", "Co", "Co", "Co", "Co", "Co", "Co", "Co", "Co", "Co", "Co", "Co", "Co", "Co", "Co", "Co", "Co", "Co", "Co", "Co", "Co", "Co", "Co", "Co", "Co", "Co", "Co", "Co", "Co", "Co"], "cell": [[7.0276, 0.0, 0.0], [0.0, 7.857096, 0.0], [-1.7569, -0.78571, 17.805987]], "positions": [[1.575953, 3.179952, 14.109126], [3.509319, 4.607064, 14.496508], [1.738987, 6.294516, 15.557917], [1.80173, 3.999009, 16.347433], [3.509967, 5.561635, 17.019076], [5.25225, -0.735604, 17.882121], [1.751163, 1.648865, 0.896382], [3.51206, 3.198801, 1.614363], [3.508309, 0.893028, 2.398288], [1.749787, 2.462397, 3.296161], [3.509718, 4.024725, 3.778359], [1.485855, 5.334771, 12.910416], [1.567503, 3.004122, 11.861397], [3.509022, 4.387693, 11.571338], [3.510084, 2.231316, 10.472663], [1.770226, 3.829266, 9.626872], [1.772751, 1.493881, 8.838839], [3.510785, 3.057865, 8.151698], [1.788123, 4.683085, 7.314921], [1.747368, 2.342725, 6.43835], [3.510361, 3.878875, 5.932822], [3.508731, 1.555379, 4.840815], [3.51302, 7.505217, 13.594106], [5.450833, 0.915551, 14.876839], [3.510306, 2.378587, 15.507024], [3.509869, 0.083702, 16.379389], [5.236154, 1.632146, 17.14081], [-0.004903, 3.221818, 17.924459], [3.519707, 5.567184, 0.881724], [5.269807, 7.1074, 1.575846], [5.273282, 4.818569, 2.414887], [3.512761, 6.389177, 3.270308], [5.263081, 0.08916, 3.757062], [3.509792, 2.386753, 13.008507], [3.510884, 6.626595, 11.445306], [5.240556, 0.670212, 11.20795], [5.404599, 6.146784, 10.378467], [3.510656, -0.01682, 9.534754], [3.510723, 5.427648, 8.968867], [5.267554, 6.980362, 8.104112], [3.511571, 0.779699, 7.250506], [3.510614, 6.254108, 6.497958], [5.263283, -0.030232, 5.914764], [5.245238, 5.479021, 4.866163], [5.443736, 3.180578, 14.108687], [-0.003947, 4.780869, 14.829988], [5.280457, 6.294278, 15.558455], [5.218208, 4.000028, 16.347952], [-0.003603, 5.543334, 17.089757], [1.76772, -0.737549, 17.884142], [5.268267, 1.636197, 0.891583], [-0.006278, 3.20069, 1.623702], [-0.002555, 0.88943, 2.403952], [5.269523, 2.460653, 3.302465], [-0.004167, 4.023277, 3.804921], [5.536045, 5.33407, 12.908787], [5.451042, 3.003993, 11.861338], [-0.003554, 4.605725, 11.120098], [-0.003816, 2.158135, 10.368202], [5.250764, 3.829139, 9.626906], [5.247655, 1.493753, 8.838942], [-0.003606, 3.044158, 8.142257], [5.233292, 4.682723, 7.314322], [5.273051, 2.34274, 6.434893], [-0.00217, 3.916261, 5.965677], [-0.001833, 1.550549, 4.85506], [-0.003091, 7.080658, 14.105257], [1.569405, 0.916057, 14.873407], [-0.003987, 2.429918, 15.699189], [-0.003434, 0.033639, 16.413652], [1.784621, 1.629779, 17.137848], [3.510526, 3.205982, 17.892554], [-0.014316, 5.569083, 0.881618], [1.749484, 7.11733, 1.585496], [1.74605, 4.831798, 2.426027], [-0.007399, 6.386101, 3.305859], [1.756287, 0.087876, 3.76111], [-0.004871, 1.454935, 12.966096], [-0.003244, 7.049763, 11.885982], [1.779454, 0.670149, 11.209634], [1.616682, 6.145514, 10.379786], [-0.003526, -0.086502, 9.576447], [-0.003766, 5.398623, 8.753026], [1.753478, 6.979821, 8.106219], [-0.004238, 0.757767, 7.286253], [-0.003932, 6.27588, 6.409287], [1.758672, -0.030002, 5.918625], [1.775359, 5.48227, 4.867045]]}, "relaxed_by_dft_angstrom": {"symbols": ["Co", "Co", "Co", "Co", "Co", "Co", "Co", "Co", "Co", "Co", "Co", "Co", "Co", "Co", "Co", "Co", "Co", "Co", "Co", "Co", "Co", "Co", "K", "Co", "Co", "Co", "Co", "Co", "Co", "Co", "Co", "Co", "Co", "Co", "Co", "Co", "Co", "Co", "Co", "Co", "Co", "Co", "Co", "Co", "Co", "Co", "Co", "Co", "Co", "Co", "Co", "Co", "Co", "Co", "Co", "Co", "Co", "Co", "Co", "Co", "Co", "Co", "Co", "Co", "Co", "Co", "Co", "Co", "Co", "Co", "Co", "Co", "Co", "Co", "Co", "Co", "Co", "Co", "Co", "Co", "Co", "Co", "Co", "Co", "Co", "Co", "Co", "Co"], "cell": [[7.0276, 0.0, 0.0], [0.0, 7.857096, 0.0], [-1.7569, -0.78571, 17.805987]], "positions": [[1.478891, 3.13742, 14.107996], [3.510548, 4.899302, 14.758973], [1.779488, 6.380542, 15.507831], [1.785731, 4.052208, 16.356021], [3.510219, 5.615594, 17.095288], [5.241603, -0.697711, 17.894749], [1.754555, 1.700299, 0.914079], [3.519894, 3.239038, 1.634019], [3.511351, 0.929318, 2.40889], [1.753518, 2.495538, 3.343159], [3.512445, 4.05436, 3.791978], [1.66509, 5.327438, 12.94192], [1.63397, 2.876658, 11.825174], [3.50956, 4.431257, 11.090871], [3.510197, 2.087705, 10.474301], [1.730005, 3.735482, 9.583813], [1.761946, 1.394386, 8.816533], [3.510969, 2.958555, 8.154197], [1.755019, 4.596011, 7.279303], [1.757529, 2.254682, 6.44674], [3.507739, 3.807799, 5.936727], [3.505918, 1.50709, 4.864619], [3.510506, 8.223777, 13.368532], [5.505168, 0.918986, 14.964675], [3.510041, 2.480486, 15.517326], [3.510137, 0.12301, 16.333478], [5.226427, 1.679649, 17.164334], [-0.003114, 3.274481, 17.966375], [3.519047, 5.616912, 0.889401], [5.266193, 7.151615, 1.604283], [5.263654, 4.859692, 2.416344], [3.516902, 6.422718, 3.335614], [5.270393, 0.12517, 3.765418], [3.510064, 3.37219, 13.079112], [3.509473, 6.592354, 11.681401], [5.346226, 0.536638, 11.104894], [5.331242, 6.044057, 10.389777], [3.509763, -0.159967, 9.615647], [3.51023, 5.335982, 8.827437], [5.259024, 6.882064, 8.10873], [3.509543, 0.669813, 7.274984], [3.508832, 6.181715, 6.446952], [5.260623, -0.116768, 5.913052], [5.268587, 5.442905, 4.873536], [5.540967, 3.137446, 14.108588], [-0.003745, 4.837253, 14.793493], [5.241342, 6.380541, 15.507726], [5.234567, 4.051862, 16.356526], [-0.003691, 5.580102, 17.079404], [1.778696, -0.697237, 17.894989], [5.265787, 1.679454, 0.900545], [-0.013535, 3.23785, 1.628328], [-0.004749, 0.929821, 2.402723], [5.266508, 2.493272, 3.346704], [-0.006139, 4.057603, 3.775649], [5.354809, 5.326547, 12.941266], [5.386125, 2.876637, 11.82539], [-0.003687, 4.515331, 11.248542], [-0.004009, 2.128396, 10.327576], [5.290039, 3.736322, 9.583954], [5.2584, 1.394266, 8.8143], [-0.00459, 2.948463, 8.085371], [5.265597, 4.595389, 7.276262], [5.263069, 2.254807, 6.440127], [-0.000751, 3.816668, 5.915398], [0.000698, 1.511451, 4.862408], [-0.003219, 7.105192, 14.085596], [1.515739, 0.919101, 14.965915], [-0.003669, 2.463633, 15.770694], [-0.003672, 0.034945, 16.468446], [1.793568, 1.681127, 17.166234], [3.509634, 3.252617, 17.898842], [-0.012672, 5.616116, 0.890832], [1.754013, 7.158103, 1.57732], [1.756745, 4.879151, 2.443978], [-0.010345, 6.422574, 3.32804], [1.750135, 0.112136, 3.75284], [-0.003764, 1.460327, 12.924406], [-0.003942, 6.881344, 11.879168], [1.673159, 0.536433, 11.106352], [1.688583, 6.044407, 10.388262], [-0.003382, -0.196428, 9.533113], [-0.00377, 5.297295, 8.817233], [1.761271, 6.883812, 8.105818], [-0.002836, 0.665424, 7.26293], [-0.002206, 6.184422, 6.446714], [1.759722, -0.113507, 5.907044], [1.751939, 5.444558, 4.874645]]}}, {"cell": "Σ5(210) tilt boundary with one K", "site": "interstitial, 13 neighbours at 2.69–3.02 Å and the next at 3.47", "energy_from_the_grain_eV": -2.161, "dft_version": "0.2.0", "k_mesh": [5, 4, 2], "energy_eV": -453104.05292288476, "stress_GPa": [[-3.9817, -0.0087, 0.0196], [-0.0087, -1.9227, -0.044], [0.0196, -0.044, -7.134]], "total_site_moment_bohr_magnetons": 170.31, "start_made_by": "relaxation in the learned potential PET-OMat", "start_angstrom": {"symbols": ["Co", "Co", "Co", "Co", "Co", "Co", "Co", "Co", "Co", "Co", "Co", "Co", "Co", "Co", "Co", "Co", "Co", "Co", "Co", "Co", "Co", "Co", "Co", "Co", "Co", "Co", "Co", "Co", "Co", "Co", "Co", "Co", "Co", "Co", "Co", "Co", "Co", "Co", "Co", "Co", "Co", "Co", "Co", "Co", "Co", "Co", "Co", "Co", "Co", "Co", "Co", "Co", "Co", "Co", "Co", "Co", "Co", "Co", "Co", "Co", "Co", "Co", "Co", "Co", "Co", "Co", "Co", "Co", "Co", "Co", "Co", "Co", "Co", "Co", "Co", "Co", "Co", "Co", "Co", "Co", "Co", "Co", "Co", "Co", "Co", "Co", "Co", "Co", "K"], "cell": [[7.0276, 0.0, 0.0], [0.0, 7.857096, 0.0], [-1.7569, -0.78571, 17.805987]], "positions": [[1.737938, 3.117789, 14.045878], [3.498637, 4.680898, 14.530911], [1.745704, 6.258516, 15.419054], [1.742236, 3.962018, 16.191405], [3.498996, 5.523544, 16.911533], [5.254102, -0.715838, 17.680906], [1.743423, 1.64784, 0.695123], [3.497145, 3.218759, 1.580198], [3.497073, 0.893785, 2.175327], [1.62134, 2.44232, 2.936302], [3.498752, 4.438349, 3.725445], [1.731914, 5.534658, 13.009114], [1.740075, 3.12691, 11.905051], [3.497602, 4.680212, 11.50945], [3.501278, 2.352733, 10.545835], [1.753886, 3.988494, 9.747881], [1.746163, 1.621258, 9.059404], [3.497539, 3.202945, 8.145781], [1.69281, 4.794529, 7.462719], [1.626827, 2.425177, 6.784132], [3.4978, 4.43395, 6.000753], [3.496685, -1.073228, 4.88971], [3.492346, 7.055358, 14.064824], [5.250979, 0.752489, 14.548349], [3.49056, 2.334414, 15.417218], [3.485064, 0.046688, 16.224686], [5.252841, 1.607072, 16.915614], [-0.002744, 3.194597, 17.729406], [3.496437, 5.504937, 0.629043], [5.302163, 7.143232, 1.395085], [5.297519, 4.803548, 2.240635], [3.498177, 6.490041, 2.697004], [5.368748, 0.021278, 3.720209], [3.495218, 1.613745, 12.990225], [3.496989, 7.063214, 11.921455], [5.245407, 0.767784, 11.455516], [5.25987, 6.264921, 10.605631], [3.498122, 0.042526, 9.739439], [3.498127, 5.466963, 9.147923], [5.318961, 7.125683, 8.333931], [3.496646, 0.889187, 7.513567], [3.498146, 6.464832, 7.068419], [5.376383, 0.009475, 6.008589], [5.548619, 5.563304, 4.856013], [5.25704, 3.11525, 14.068723], [-0.017776, 4.6797, 14.544891], [5.248918, 6.257877, 15.408173], [5.252648, 3.965931, 16.225297], [-0.018035, 5.525148, 16.909457], [1.740947, -0.745446, 17.734739], [5.251363, 1.646499, 0.692749], [-0.016101, 3.217983, 1.406954], [-0.015881, 0.864416, 2.202618], [5.372521, 2.44139, 2.933014], [-0.017487, 3.947107, 3.738646], [5.262922, 5.538291, 13.007136], [5.254056, 3.130188, 11.922688], [-0.017741, 4.688464, 11.457766], [-0.021599, 2.347327, 10.58813], [5.241093, 3.985514, 9.753677], [5.248899, 1.619946, 9.055971], [-0.016521, 3.202478, 8.31599], [5.30211, 4.793231, 7.465069], [5.368014, 2.42574, 6.784263], [-0.015361, 3.931272, 5.979146], [-0.015802, 1.593466, 4.859739], [-0.011388, 7.053585, 14.084937], [1.743672, 0.764114, 14.569003], [-0.009472, 2.332529, 15.420198], [-0.003751, 0.05029, 16.230768], [1.741566, 1.615924, 16.967064], [3.483568, 3.194065, 17.730256], [-0.016001, 5.568926, 0.677832], [1.692376, 7.143416, 1.395526], [1.697795, 4.803648, 2.241378], [-0.016339, 6.351288, 2.997197], [1.626209, 0.021482, 3.720661], [-0.014156, 1.599354, 13.002673], [-0.016281, 7.061436, 11.945844], [1.74827, 0.766193, 11.451777], [1.73445, 6.264141, 10.606434], [-0.016643, 0.085286, 9.810725], [-0.017135, 5.537344, 9.083097], [1.676542, 7.125429, 8.335159], [-0.015919, 0.860427, 7.509291], [-0.016483, 6.330236, 6.715856], [1.618552, 0.008666, 6.00915], [1.445398, 5.561018, 4.854863], [3.498541, 1.955721, 4.857393]]}, "relaxed_by_dft_angstrom": {"symbols": ["Co", "Co", "Co", "Co", "Co", "Co", "Co", "Co", "Co", "Co", "Co", "Co", "Co", "Co", "Co", "Co", "Co", "Co", "Co", "Co", "Co", "Co", "Co", "Co", "Co", "Co", "Co", "Co", "Co", "Co", "Co", "Co", "Co", "Co", "Co", "Co", "Co", "Co", "Co", "Co", "Co", "Co", "Co", "Co", "Co", "Co", "Co", "Co", "Co", "Co", "Co", "Co", "Co", "Co", "Co", "Co", "Co", "Co", "Co", "Co", "Co", "Co", "Co", "Co", "Co", "Co", "Co", "Co", "Co", "Co", "Co", "Co", "Co", "Co", "Co", "Co", "Co", "Co", "Co", "Co", "Co", "Co", "Co", "Co", "Co", "Co", "Co", "Co", "K"], "cell": [[7.0276, 0.0, 0.0], [0.0, 7.857096, 0.0], [-1.7569, -0.78571, 17.805987]], "positions": [[1.734367, 3.107765, 14.053124], [3.496787, 4.663482, 14.522693], [1.747764, 6.247766, 15.413553], [1.742615, 3.957905, 16.202744], [3.497871, 5.51442, 16.91668], [5.253127, -0.728292, 17.676964], [1.740836, 1.644328, 0.691624], [3.49746, 3.222943, 1.563379], [3.497799, 0.916851, 2.213312], [1.6078, 2.427396, 2.934993], [3.497698, 4.512507, 3.699272], [1.731436, 5.52618, 13.006891], [1.749927, 3.118287, 11.908326], [3.498525, 4.665305, 11.49588], [3.499853, 2.343166, 10.53256], [1.754323, 3.977964, 9.746181], [1.737943, 1.610391, 9.06295], [3.498079, 3.207608, 8.15253], [1.687109, 4.784884, 7.457035], [1.597174, 2.407076, 6.794752], [3.498798, 4.532941, 6.020967], [3.497478, -0.927302, 4.911692], [3.490806, 7.042083, 14.05779], [5.253068, 0.736286, 14.531346], [3.490241, 2.3224, 15.406598], [3.487498, 0.036609, 16.221237], [5.252289, 1.595398, 16.915011], [-0.000411, 3.190785, 17.727313], [3.497061, 5.515143, 0.652021], [5.300233, 7.137974, 1.403331], [5.299951, 4.79991, 2.248149], [3.496816, 6.518941, 2.746469], [5.390241, 0.04682, 3.714262], [3.494048, 1.603002, 12.991426], [3.49908, 7.042165, 11.909097], [5.240233, 0.751137, 11.449491], [5.265342, 6.251839, 10.605279], [3.497192, 0.02759, 9.72246], [3.497541, 5.466301, 9.147158], [5.329404, 7.111132, 8.32995], [3.496578, 0.917223, 7.48297], [3.498123, 6.501024, 7.070604], [5.400813, 0.039152, 6.01197], [5.517567, 5.554639, 4.849329], [5.260101, 3.105371, 14.073217], [-0.016144, 4.663857, 14.540138], [5.246995, 6.243662, 15.397229], [5.252562, 3.96143, 16.231745], [-0.016438, 5.517261, 16.91418], [1.742056, -0.749386, 17.732205], [5.254653, 1.641394, 0.688912], [-0.016064, 3.22071, 1.385501], [-0.016202, 0.857031, 2.189134], [5.38694, 2.427068, 2.933251], [-0.016712, 3.956632, 3.722349], [5.262544, 5.526027, 13.00668], [5.244137, 3.117882, 11.923144], [-0.01803, 4.672428, 11.462715], [-0.019598, 2.33828, 10.601098], [5.240371, 3.975213, 9.752414], [5.256577, 1.609508, 9.06013], [-0.017216, 3.199532, 8.342039], [5.307677, 4.78406, 7.461478], [5.397882, 2.406173, 6.793217], [-0.017418, 3.945624, 5.987012], [-0.015927, 1.602506, 4.85209], [-0.009965, 7.036901, 14.088641], [1.74154, 0.745841, 14.549703], [-0.009203, 2.320376, 15.416046], [-0.005906, 0.038987, 16.231162], [1.742719, 1.60611, 16.965533], [3.481824, 3.189468, 17.727542], [-0.015614, 5.573515, 0.692283], [1.694969, 7.139082, 1.402263], [1.694898, 4.80025, 2.248684], [-0.016361, 6.340387, 3.024072], [1.604724, 0.046579, 3.71379], [-0.013805, 1.593168, 13.003594], [-0.019015, 7.052599, 11.948218], [1.753757, 0.747913, 11.449061], [1.728598, 6.251282, 10.608774], [-0.016431, 0.072849, 9.817967], [-0.016529, 5.531286, 9.069721], [1.665687, 7.109829, 8.330543], [-0.015772, 0.849655, 7.525836], [-0.01685, 6.317728, 6.686694], [1.594149, 0.038385, 6.01203], [1.478055, 5.554094, 4.849604], [3.497405, 2.087523, 4.863611]]}}, {"cell": "Σ5(210) tilt boundary with one K", "site": "in place of one Co, 0.5 Å from site 2, 16 neighbours at 2.63–3.29 Å and the next at 3.56", "energy_from_the_grain_eV": -1.999, "dft_version": "0.2.0", "k_mesh": [5, 4, 2], "energy_eV": -447972.830500824, "stress_GPa": [[-1.4593, -0.0092, 0.0221], [-0.0092, 0.0417, -0.3131], [0.0221, -0.3131, -3.4257]], "total_site_moment_bohr_magnetons": 169.1, "start_made_by": "relaxation in the learned potential PET-OMat", "start_angstrom": {"symbols": ["Co", "Co", "Co", "Co", "Co", "Co", "Co", "Co", "Co", "Co", "Co", "Co", "Co", "Co", "Co", "Co", "Co", "Co", "Co", "Co", "Co", "Co", "Co", "Co", "Co", "Co", "Co", "Co", "Co", "Co", "Co", "Co", "Co", "Co", "Co", "Co", "Co", "Co", "Co", "Co", "Co", "Co", "Co", "Co", "Co", "Co", "Co", "Co", "Co", "Co", "Co", "Co", "Co", "Co", "Co", "Co", "Co", "K", "Co", "Co", "Co", "Co", "Co", "Co", "Co", "Co", "Co", "Co", "Co", "Co", "Co", "Co", "Co", "Co", "Co", "Co", "Co", "Co", "Co", "Co", "Co", "Co", "Co", "Co", "Co", "Co", "Co", "Co"], "cell": [[7.0276, 0.0, 0.0], [0.0, 7.857096, 0.0], [-1.7569, -0.78571, 17.805987]], "positions": [[1.767101, 3.171526, 14.083161], [3.509581, 4.683488, 14.798338], [1.750365, 6.292654, 15.564292], [1.74846, 3.947879, 16.347506], [3.508602, 5.516648, 17.083716], [5.269046, -0.757631, 17.871554], [1.752065, 1.604448, 0.845699], [3.508596, 3.15161, 1.550346], [3.507975, 0.856686, 2.387921], [1.752168, 2.424299, 3.244447], [3.50873, 3.98712, 3.735633], [2.030112, 5.663372, 13.149034], [2.034494, 2.968392, 11.899654], [3.511111, 4.718271, 11.218103], [3.510245, 2.243292, 10.284229], [1.799315, 3.886874, 9.589861], [1.728872, 1.526132, 8.842917], [3.511265, 3.092668, 8.092479], [1.762018, 4.71738, 7.276942], [1.747871, 2.363947, 6.435345], [3.511195, 3.915948, 5.895198], [3.509275, 1.554828, 4.838697], [3.510161, 7.156293, 14.162378], [5.332671, 0.779452, 14.643943], [3.509528, 2.315527, 15.485609], [3.509495, 0.037762, 16.362153], [5.274687, 1.57813, 17.033814], [-0.005257, 3.157708, 17.849065], [3.510699, 5.533087, 0.861513], [5.265384, 7.089243, 1.576863], [5.272897, 4.779559, 2.374082], [3.50988, 6.353695, 3.261796], [5.267657, 0.059583, 3.75749], [3.511304, 1.47111, 13.019435], [3.511302, 7.065098, 11.875842], [5.220222, 0.732056, 11.25601], [5.222544, 6.292086, 10.394274], [3.510582, -0.050328, 9.586355], [3.510987, 5.462622, 8.826998], [5.267676, 7.009354, 8.104979], [3.511181, 0.790022, 7.285945], [3.510524, 6.291825, 6.404705], [5.269059, -0.000606, 5.917402], [5.275401, 5.474239, 4.831601], [5.252232, 3.170524, 14.082431], [-0.004125, 4.720097, 14.787802], [5.269044, 6.292087, 15.565687], [5.270814, 3.947734, 16.345156], [-0.002978, 5.516602, 17.081792], [1.749913, -0.757268, 17.872253], [5.266841, 1.612056, 0.862452], [-0.003445, 3.156048, 1.558447], [-0.002362, 0.856755, 2.385948], [5.266773, 2.426613, 3.251269], [-0.003211, 3.978204, 3.763084], [4.990513, 5.661424, 13.150419], [4.98722, 2.96842, 11.898437], [-0.003397, 4.604195, 11.789246], [-0.003508, 2.170451, 10.47387], [5.222739, 3.88684, 9.589861], [5.292371, 1.526267, 8.843214], [-0.002829, 3.105335, 8.187823], [5.259736, 4.717495, 7.276621], [5.273012, 2.36319, 6.43386], [-0.002695, 3.907679, 5.936759], [-0.002088, 1.553225, 4.836109], [-0.00462, 6.990119, 14.073344], [1.685583, 0.779132, 14.641056], [-0.004268, 2.361659, 15.480983], [-0.004434, 0.02697, 16.313684], [1.744407, 1.576805, 17.030667], [3.510123, 3.152641, 17.842375], [-0.005648, 5.535107, 0.855209], [1.75352, 7.085692, 1.579151], [1.746384, 4.780875, 2.376431], [-0.004576, 6.351655, 3.249453], [1.75184, 0.057662, 3.759887], [-0.004894, 1.646041, 12.978186], [-0.002624, 7.327678, 11.910664], [1.80072, 0.732139, 11.257145], [1.798581, 6.291935, 10.394968], [-0.002688, -0.060923, 9.58234], [-0.002967, 5.469796, 8.799002], [1.753831, 7.008969, 8.105298], [-0.003473, 0.79395, 7.28427], [-0.003344, 6.290963, 6.43224], [1.753346, 0.000144, 5.919206], [1.745509, 5.475113, 4.832811]]}, "relaxed_by_dft_angstrom": {"symbols": ["Co", "Co", "Co", "Co", "Co", "Co", "Co", "Co", "Co", "Co", "Co", "Co", "Co", "Co", "Co", "Co", "Co", "Co", "Co", "Co", "Co", "Co", "Co", "Co", "Co", "Co", "Co", "Co", "Co", "Co", "Co", "Co", "Co", "Co", "Co", "Co", "Co", "Co", "Co", "Co", "Co", "Co", "Co", "Co", "Co", "Co", "Co", "Co", "Co", "Co", "Co", "Co", "Co", "Co", "Co", "Co", "Co", "K", "Co", "Co", "Co", "Co", "Co", "Co", "Co", "Co", "Co", "Co", "Co", "Co", "Co", "Co", "Co", "Co", "Co", "Co", "Co", "Co", "Co", "Co", "Co", "Co", "Co", "Co", "Co", "Co", "Co", "Co"], "cell": [[7.0276, 0.0, 0.0], [0.0, 7.857096, 0.0], [-1.7569, -0.78571, 17.805987]], "positions": [[1.755033, 3.178829, 14.085969], [3.510098, 4.692157, 14.789311], [1.755239, 6.290443, 15.53835], [1.752582, 3.945411, 16.35147], [3.509736, 5.510397, 17.077598], [5.269435, -0.763309, 17.867611], [1.752355, 1.602868, 0.848889], [3.508967, 3.148953, 1.549782], [3.507149, 0.851769, 2.390012], [1.753818, 2.420948, 3.251538], [3.509482, 3.977004, 3.736932], [2.069801, 5.61713, 13.120637], [2.054521, 2.982902, 11.892381], [3.51018, 4.738898, 11.232849], [3.510196, 2.241977, 10.293348], [1.792388, 3.879683, 9.589232], [1.734764, 1.510502, 8.844777], [3.510378, 3.092498, 8.083465], [1.761672, 4.725804, 7.270161], [1.747013, 2.367188, 6.443076], [3.509975, 3.925363, 5.8972], [3.50845, 1.54944, 4.834833], [3.510527, 7.166356, 14.165103], [5.334466, 0.785007, 14.645179], [3.510216, 2.324722, 15.482938], [3.510426, 0.038861, 16.363575], [5.272495, 1.574984, 17.040158], [-0.004413, 3.161104, 17.856016], [3.509792, 5.534482, 0.860037], [5.266126, 7.084521, 1.571699], [5.270976, 4.776719, 2.382609], [3.510016, 6.352366, 3.266597], [5.269162, 0.053427, 3.755898], [3.510551, 1.488056, 13.046851], [3.510463, 7.091289, 11.872077], [5.203165, 0.747999, 11.265788], [5.225928, 6.286313, 10.401395], [3.51032, -0.057318, 9.569451], [3.510158, 5.45224, 8.820091], [5.259108, 7.009227, 8.097329], [3.511, 0.79352, 7.284807], [3.51037, 6.299585, 6.40341], [5.27346, 0.003567, 5.915649], [5.277387, 5.471815, 4.830758], [5.265388, 3.178634, 14.085385], [-0.003599, 4.715619, 14.789333], [5.26497, 6.290411, 15.538577], [5.267479, 3.945311, 16.350347], [-0.003377, 5.513265, 17.076549], [1.750713, -0.763367, 17.867312], [5.26765, 1.607196, 0.864761], [-0.00294, 3.152046, 1.558003], [-0.001206, 0.852847, 2.390665], [5.265957, 2.422425, 3.253803], [-0.003527, 3.972633, 3.75977], [4.950714, 5.61634, 13.120744], [4.96599, 2.983532, 11.891815], [-0.003067, 4.61415, 11.808274], [-0.003548, 2.169477, 10.475604], [5.228082, 3.879829, 9.589153], [5.285717, 1.510756, 8.844775], [-0.003674, 3.103207, 8.178057], [5.258775, 4.725584, 7.270004], [5.273637, 2.366551, 6.440546], [-0.003473, 3.917066, 5.93643], [-0.002035, 1.560553, 4.837356], [-0.003913, 6.994782, 14.074619], [1.686144, 0.784685, 14.643733], [-0.00378, 2.362712, 15.501472], [-0.003823, 0.023806, 16.32256], [1.747744, 1.573521, 17.037041], [3.5107, 3.149823, 17.849821], [-0.003657, 5.53587, 0.855829], [1.753782, 7.083988, 1.574004], [1.749004, 4.779096, 2.387288], [-0.004019, 6.350922, 3.255364], [1.750563, 0.050286, 3.759137], [-0.003704, 1.661839, 12.994237], [-0.004154, 7.346727, 11.895854], [1.817108, 0.74758, 11.26548], [1.794463, 6.286544, 10.4019], [-0.0039, -0.071484, 9.57239], [-0.003653, 5.466368, 8.812348], [1.761214, 7.009318, 8.098161], [-0.004122, 0.798058, 7.287814], [-0.003624, 6.293529, 6.42402], [1.74719, 0.00474, 5.918262], [1.742805, 5.472978, 4.832803]]}}, {"cell": "Σ5(210) tilt boundary with one K", "site": "in place of one Co, 0.1 Å from site 3, 12 neighbours at 2.73–2.80 Å and the next at 3.49", "energy_from_the_grain_eV": -1.97, "dft_version": "0.2.0", "k_mesh": [5, 4, 2], "energy_eV": -447972.7715724888, "stress_GPa": [[-1.4241, -0.0035, 0.0219], [-0.0035, 0.2423, -0.0166], [0.0219, -0.0166, -3.7522]], "total_site_moment_bohr_magnetons": 168.78, "start_made_by": "relaxation in the learned potential PET-OMat", "start_angstrom": {"symbols": ["Co", "Co", "Co", "Co", "Co", "Co", "Co", "Co", "Co", "Co", "Co", "Co", "Co", "Co", "Co", "Co", "Co", "Co", "Co", "Co", "Co", "Co", "Co", "Co", "Co", "Co", "Co", "Co", "Co", "Co", "Co", "Co", "Co", "Co", "Co", "Co", "Co", "Co", "Co", "Co", "Co", "Co", "Co", "Co", "Co", "Co", "Co", "Co", "Co", "Co", "Co", "Co", "Co", "Co", "Co", "Co", "Co", "Co", "Co", "Co", "Co", "Co", "Co", "Co", "Co", "Co", "Co", "Co", "Co", "Co", "Co", "Co", "Co", "Co", "Co", "Co", "Co", "K", "Co", "Co", "Co", "Co", "Co", "Co", "Co", "Co", "Co", "Co"], "cell": [[7.0276, 0.0, 0.0], [0.0, 7.857096, 0.0], [-1.7569, -0.78571, 17.805987]], "positions": [[1.908937, 3.188594, 14.101706], [3.510059, 4.735588, 14.763785], [1.759871, 6.234314, 15.513317], [1.748471, 3.934088, 16.366288], [3.510114, 5.480987, 17.091919], [5.291423, -0.795312, 17.859318], [1.752862, 1.576762, 0.856817], [3.509124, 3.139804, 1.600016], [3.507252, 0.834337, 2.389882], [1.752619, 2.408229, 3.254308], [3.509716, 3.975727, 3.777713], [1.813366, 5.489792, 12.980974], [1.907157, 3.195205, 11.855126], [3.509487, 4.743635, 11.200154], [3.510536, 2.338137, 10.361823], [1.749765, 3.944441, 9.59044], [1.74853, 1.586573, 8.809407], [3.510722, 3.136501, 8.103134], [1.744105, 4.766753, 7.299468], [1.752993, 2.412445, 6.40044], [3.510022, 3.984287, 5.934069], [3.507431, 1.560705, 4.836956], [3.510681, 7.055491, 14.074118], [5.140638, 0.745412, 14.851924], [3.510098, 2.339248, 15.614487], [3.510246, -0.028283, 16.383689], [5.2733, 1.563255, 17.111468], [-0.003292, 3.15094, 17.901043], [3.505723, 5.517599, 0.872458], [5.266738, 7.074571, 1.572298], [5.264688, 4.775178, 2.408549], [3.511042, 6.344225, 3.260676], [5.265981, 0.044653, 3.769281], [3.509996, 1.55621, 12.977164], [3.509881, 7.070772, 11.87583], [5.148919, 0.755423, 11.103004], [5.259753, 6.235643, 10.458644], [3.51013, -0.014313, 9.562486], [3.510227, 5.504135, 8.835209], [5.299518, 7.050911, 8.145421], [3.510745, 0.835945, 7.278022], [3.510458, 6.341978, 6.452272], [5.272582, 0.027942, 5.938422], [5.267506, 5.504285, 4.853182], [5.112239, 3.189308, 14.101705], [-0.003473, 4.563282, 14.585461], [5.260154, 6.234071, 15.513666], [5.271812, 3.933902, 16.366346], [-0.003962, 5.485833, 17.030655], [1.728279, -0.795254, 17.858719], [5.266763, 1.581183, 0.881101], [-0.003128, 3.138523, 1.596442], [-0.000922, 0.834337, 2.39136], [5.267226, 2.412924, 3.26834], [-0.003304, 3.978659, 3.767466], [5.205732, 5.489991, 12.98115], [5.113207, 3.195954, 11.855219], [-0.003872, 4.571014, 11.387255], [-0.004067, 2.384159, 10.323673], [5.270593, 3.944762, 9.590624], [5.271867, 1.586908, 8.809324], [-0.003855, 3.14186, 8.100141], [5.27668, 4.766139, 7.298955], [5.266783, 2.412154, 6.395752], [-0.00253, 3.972888, 5.918966], [-0.000257, 1.558163, 4.841551], [-0.003557, 6.83409, 14.106285], [1.879339, 0.74506, 14.85379], [-0.003611, 2.384506, 15.651768], [-0.00347, 0.023845, 16.255016], [1.747536, 1.563954, 17.11293], [3.509812, 3.148232, 17.902658], [0.000218, 5.516826, 0.873667], [1.752996, 7.061042, 1.570224], [1.755331, 4.772659, 2.415872], [-0.005168, 6.345946, 3.261432], [1.754121, 0.039465, 3.77024], [-0.00303, 1.506183, 12.985623], [-0.003127, 6.844969, 11.846533], [1.870373, 0.756147, 11.101521], [1.760332, 6.236091, 10.457881], [-0.003815, 0.037211, 9.691193], [-0.003858, 5.499145, 8.910458], [1.721021, 7.051096, 8.145652], [-0.003925, 0.834402, 7.300093], [-0.004138, 6.32714, 6.45998], [1.748801, 0.028004, 5.93977], [1.753608, 5.505868, 4.855038]]}, "relaxed_by_dft_angstrom": {"symbols": ["Co", "Co", "Co", "Co", "Co", "Co", "Co", "Co", "Co", "Co", "Co", "Co", "Co", "Co", "Co", "Co", "Co", "Co", "Co", "Co", "Co", "Co", "Co", "Co", "Co", "Co", "Co", "Co", "Co", "Co", "Co", "Co", "Co", "Co", "Co", "Co", "Co", "Co", "Co", "Co", "Co", "Co", "Co", "Co", "Co", "Co", "Co", "Co", "Co", "Co", "Co", "Co", "Co", "Co", "Co", "Co", "Co", "Co", "Co", "Co", "Co", "Co", "Co", "Co", "Co", "Co", "Co", "Co", "Co", "Co", "Co", "Co", "Co", "Co", "Co", "Co", "Co", "K", "Co", "Co", "Co", "Co", "Co", "Co", "Co", "Co", "Co", "Co"], "cell": [[7.0276, 0.0, 0.0], [0.0, 7.857096, 0.0], [-1.7569, -0.78571, 17.805987]], "positions": [[1.912631, 3.17738, 14.102413], [3.510571, 4.744091, 14.751481], [1.754399, 6.225122, 15.510724], [1.748714, 3.926596, 16.361996], [3.510036, 5.470835, 17.078844], [5.285826, -0.796039, 17.863823], [1.753015, 1.583319, 0.858925], [3.507499, 3.14326, 1.593227], [3.506466, 0.837469, 2.398931], [1.753019, 2.415311, 3.265513], [3.509205, 3.976052, 3.771346], [1.82062, 5.489797, 12.983346], [1.912239, 3.187733, 11.857541], [3.510337, 4.756419, 11.211692], [3.510147, 2.349409, 10.351339], [1.749492, 3.938793, 9.592889], [1.757245, 1.589747, 8.803716], [3.510479, 3.140713, 8.094948], [1.750712, 4.769614, 7.300663], [1.753577, 2.420951, 6.39997], [3.509753, 3.985265, 5.92578], [3.506783, 1.558188, 4.83562], [3.510214, 7.062696, 14.081903], [5.160717, 0.736423, 14.849476], [3.509909, 2.343209, 15.614433], [3.510111, -0.032167, 16.396904], [5.264497, 1.560383, 17.11305], [-0.003536, 3.151422, 17.903257], [3.506912, 5.519239, 0.871777], [5.266657, 7.073444, 1.572275], [5.267087, 4.781236, 2.416221], [3.511467, 6.347662, 3.272858], [5.266919, 0.046541, 3.767411], [3.509982, 1.575498, 12.980838], [3.509833, 7.083747, 11.874586], [5.161135, 0.755208, 11.09396], [5.264056, 6.229932, 10.463837], [3.510323, -0.013621, 9.54632], [3.510323, 5.494839, 8.850756], [5.29006, 7.052339, 8.145282], [3.511052, 0.838939, 7.27092], [3.510005, 6.343816, 6.440208], [5.276631, 0.032677, 5.938802], [5.26992, 5.503921, 4.853883], [5.107828, 3.176958, 14.102683], [-0.003728, 4.568609, 14.594156], [5.265928, 6.225199, 15.511968], [5.271518, 3.926296, 16.362241], [-0.003531, 5.485759, 17.039822], [1.734378, -0.795927, 17.863078], [5.267093, 1.587697, 0.881539], [-0.001098, 3.14391, 1.5932], [-0.0003, 0.838322, 2.401221], [5.266911, 2.417667, 3.277438], [-0.003084, 3.974448, 3.771297], [5.199355, 5.490543, 12.983532], [5.10784, 3.187893, 11.85808], [-0.003857, 4.575892, 11.375175], [-0.003736, 2.368172, 10.346954], [5.270586, 3.938655, 9.593073], [5.26321, 1.589653, 8.803593], [-0.003937, 3.144623, 8.101031], [5.269953, 4.768866, 7.299951], [5.267178, 2.419456, 6.396101], [-0.00306, 3.980286, 5.925392], [-0.000195, 1.560455, 4.840642], [-0.003876, 6.841361, 14.110822], [1.859767, 0.736623, 14.849159], [-0.003607, 2.361834, 15.621201], [-0.003826, 0.008842, 16.288148], [1.75542, 1.56037, 17.112965], [3.509904, 3.149849, 17.906434], [-0.000616, 5.519007, 0.871598], [1.753499, 7.062777, 1.572551], [1.752883, 4.777064, 2.419269], [-0.005388, 6.348078, 3.268977], [1.753123, 0.040312, 3.769653], [-0.00347, 1.477056, 12.979659], [-0.003498, 6.849363, 11.840449], [1.858998, 0.754676, 11.093613], [1.756118, 6.229253, 10.46417], [-0.003809, 0.029776, 9.659153], [-0.003603, 5.501072, 8.900003], [1.730233, 7.052518, 8.146292], [-0.004196, 0.840976, 7.297012], [-0.003032, 6.334162, 6.456161], [1.743976, 0.034359, 5.94083], [1.750579, 5.505289, 4.854231]]}}, {"cell": "clean Σ5(310) tilt boundary", "dft_version": "0.2.0", "k_mesh": [5, 4, 2], "energy_eV": -492618.604804432, "stress_GPa": [[0.0488, 0.0481, -0.0132], [0.0481, 1.1617, 0.0395], [-0.0132, 0.0395, 0.5342]], "total_site_moment_bohr_magnetons": 187.54, "start_made_by": "relaxation in the learned potential PET-OMat", "start_angstrom": {"symbols": ["Co", "Co", "Co", "Co", "Co", "Co", "Co", "Co", "Co", "Co", "Co", "Co", "Co", "Co", "Co", "Co", "Co", "Co", "Co", "Co", "Co", "Co", "Co", "Co", "Co", "Co", "Co", "Co", "Co", "Co", "Co", "Co", "Co", "Co", "Co", "Co", "Co", "Co", "Co", "Co", "Co", "Co", "Co", "Co", "Co", "Co", "Co", "Co", "Co", "Co", "Co", "Co", "Co", "Co", "Co", "Co", "Co", "Co", "Co", "Co", "Co", "Co", "Co", "Co", "Co", "Co", "Co", "Co", "Co", "Co", "Co", "Co", "Co", "Co", "Co", "Co", "Co", "Co", "Co", "Co", "Co", "Co", "Co", "Co", "Co", "Co", "Co", "Co", "Co", "Co", "Co", "Co", "Co", "Co", "Co", "Co"], "cell": [[3.5138, 5.555806, 0.0], [-7.0276, 5.555806, 0.0], [0.0, 1.111161, 18.178242]], "positions": [[-2.636704, 10.810594, 14.196378], [-0.879789, 6.961, 14.578898], [-2.636742, 8.63243, 15.111154], [-4.393464, 4.709042, 15.663759], [-6.150515, 6.427801, 16.287619], [-0.879741, 8.071929, 16.793511], [-2.636578, 9.732866, 17.362056], [-4.393451, 5.840292, 17.896879], [-2.637217, 6.413641, 0.308053], [-0.88029, 8.076872, 0.842876], [-2.637127, 9.737809, 1.411421], [-0.880153, 5.826131, 1.917313], [-2.637203, 7.544891, 2.541173], [-0.880126, 9.177308, 3.093778], [-6.150879, 5.292933, 3.626034], [-0.880163, 6.999144, 4.008554], [-2.636998, 7.456499, 13.091003], [-0.879883, 9.191153, 13.092301], [-2.636728, 10.813626, 11.986656], [-0.880039, 6.962441, 11.600728], [-2.63668, 8.631593, 11.071899], [-4.393859, 4.705992, 10.527777], [-2.637061, 6.431985, 9.886999], [-0.880114, 8.075699, 9.394376], [-2.636754, 9.734039, 8.810556], [-4.393606, 5.821948, 8.317933], [-2.636809, 7.547941, 7.677155], [-0.880188, 9.178145, 7.133033], [-6.150629, 5.291491, 6.604204], [-0.88014, 6.996112, 6.218275], [-2.636985, 8.618585, 5.112631], [-4.39367, 4.797433, 5.113929], [0.877096, 5.254789, 14.196378], [-4.393589, 6.961, 14.578898], [0.877058, 3.076624, 15.111154], [-4.393464, 10.264847, 15.663759], [0.877085, 6.427801, 16.287619], [-4.393541, 8.071929, 16.793511], [0.877222, 4.177061, 17.362056], [2.634149, 5.840292, 17.896879], [-6.151017, 6.413641, 0.308053], [-4.39409, 8.076872, 0.842876], [0.876673, 4.182003, 1.411421], [-4.393953, 5.826131, 1.917313], [0.876597, 1.989085, 2.541173], [-4.393926, 9.177308, 3.093778], [0.876721, 5.292933, 3.626034], [-4.393963, 6.999144, 4.008554], [-6.150798, 7.456499, 13.091003], [-4.393683, 9.191153, 13.092301], [0.877072, 5.257821, 11.986656], [-4.393839, 6.962441, 11.600728], [0.87712, 3.075787, 11.071899], [-4.393859, 10.261798, 10.527777], [-6.150861, 6.431985, 9.886999], [-4.393914, 8.075699, 9.394376], [0.877046, 4.178233, 8.810556], [2.633994, 5.821948, 8.317933], [0.876991, 1.992135, 7.677155], [-4.393988, 9.178145, 7.133033], [0.876971, 5.291491, 6.604204], [-4.39394, 6.996112, 6.218275], [0.876815, 3.062779, 5.112631], [2.63393, 4.797433, 5.113929], [-2.636704, 5.254789, 14.196378], [2.634011, 6.961, 14.578898], [-2.636742, 3.076624, 15.111154], [-0.879664, 4.709042, 15.663759], [-2.636715, 6.427801, 16.287619], [-0.879741, 2.516124, 16.793511], [-2.636578, 4.177061, 17.362056], [-0.879651, 5.840292, 17.896879], [0.876583, 6.413641, 0.308053], [-0.88029, 2.521066, 0.842876], [-2.637127, 4.182003, 1.411421], [2.633647, 5.826131, 1.917313], [0.876597, 7.544891, 2.541173], [-0.880126, 3.621503, 3.093778], [-2.637079, 5.292933, 3.626034], [-0.880163, 1.443338, 4.008554], [0.876802, 7.456499, 13.091003], [-0.879883, 3.635347, 13.092301], [-2.636728, 5.257821, 11.986656], [2.633761, 6.962441, 11.600728], [-2.63668, 3.075787, 11.071899], [-0.880059, 4.705992, 10.527777], [0.876739, 6.431985, 9.886999], [-0.880114, 2.519893, 9.394376], [-2.636754, 4.178233, 8.810556], [-0.879806, 5.821948, 8.317933], [0.876991, 7.547941, 7.677155], [-0.880188, 3.62234, 7.133033], [-2.636829, 5.291491, 6.604204], [-0.88014, 1.440306, 6.218275], [-2.636985, 3.062779, 5.112631], [-0.87987, 4.797433, 5.113929]]}, "relaxed_by_dft_angstrom": {"symbols": ["Co", "Co", "Co", "Co", "Co", "Co", "Co", "Co", "Co", "Co", "Co", "Co", "Co", "Co", "Co", "Co", "Co", "Co", "Co", "Co", "Co", "Co", "Co", "Co", "Co", "Co", "Co", "Co", "Co", "Co", "Co", "Co", "Co", "Co", "Co", "Co", "Co", "Co", "Co", "Co", "Co", "Co", "Co", "Co", "Co", "Co", "Co", "Co", "Co", "Co", "Co", "Co", "Co", "Co", "Co", "Co", "Co", "Co", "Co", "Co", "Co", "Co", "Co", "Co", "Co", "Co", "Co", "Co", "Co", "Co", "Co", "Co", "Co", "Co", "Co", "Co", "Co", "Co", "Co", "Co", "Co", "Co", "Co", "Co", "Co", "Co", "Co", "Co", "Co", "Co", "Co", "Co", "Co", "Co", "Co", "Co"], "cell": [[3.5138, 5.555806, 0.0], [-7.0276, 5.555806, 0.0], [0.0, 1.111161, 18.178242]], "positions": [[-2.636446, 10.809522, 14.195969], [-0.879503, 6.940236, 14.581838], [-2.636291, 8.62345, 15.123669], [-4.393398, 4.700156, 15.673595], [-6.150312, 6.422511, 16.290955], [-0.879608, 8.066246, 16.784538], [-2.636683, 9.733011, 17.356532], [-4.393758, 5.841734, 17.901857], [-2.63691, 6.412199, 0.303075], [-0.880185, 8.076727, 0.8484], [-2.63726, 9.743492, 1.420394], [-0.880355, 5.831422, 1.913977], [-2.63727, 7.553777, 2.531337], [-0.880577, 9.186288, 3.081263], [-6.151165, 5.313697, 3.623094], [-0.880422, 7.000217, 4.008963], [-2.636435, 7.434305, 13.09108], [-0.879287, 9.23445, 13.08801], [-2.636367, 10.818494, 11.985196], [-0.879501, 6.948737, 11.59576], [-2.636293, 8.628003, 11.05985], [-4.393476, 4.69969, 10.51775], [-2.636699, 6.430099, 9.886192], [-0.87992, 8.073597, 9.393431], [-2.636948, 9.736141, 8.811501], [-4.393969, 5.823833, 8.31874], [-2.637192, 7.554242, 7.687182], [-0.880575, 9.181736, 7.145081], [-6.151167, 5.305195, 6.609172], [-0.8805, 6.991244, 6.219736], [-2.637581, 8.575288, 5.116922], [-4.394232, 4.819628, 5.113852], [0.877354, 5.253716, 14.195969], [-4.393303, 6.940236, 14.581838], [0.877509, 3.067644, 15.123669], [-4.393398, 10.255962, 15.673595], [0.877288, 6.422511, 16.290955], [-4.393408, 8.066246, 16.784538], [0.877117, 4.177205, 17.356532], [2.633842, 5.841734, 17.901857], [-6.15071, 6.412199, 0.303075], [-4.393985, 8.076727, 0.8484], [0.87654, 4.187686, 1.420394], [-4.394155, 5.831422, 1.913977], [0.87653, 1.997971, 2.531337], [-4.394377, 9.186288, 3.081263], [0.876435, 5.313697, 3.623094], [-4.394222, 7.000217, 4.008963], [-6.150235, 7.434305, 13.09108], [-4.393087, 9.23445, 13.08801], [0.877433, 5.262688, 11.985196], [-4.393301, 6.948737, 11.59576], [0.877507, 3.072197, 11.05985], [-4.393476, 10.255496, 10.51775], [-6.150499, 6.430099, 9.886192], [-4.39372, 8.073597, 9.393431], [0.876852, 4.180335, 8.811501], [2.633631, 5.823833, 8.31874], [0.876608, 1.998436, 7.687182], [-4.394375, 9.181736, 7.145081], [0.876433, 5.305195, 6.609172], [-4.3943, 6.991244, 6.219736], [0.876219, 3.019482, 5.116922], [2.633368, 4.819628, 5.113852], [-2.636446, 5.253716, 14.195969], [2.634297, 6.940236, 14.581838], [-2.636291, 3.067644, 15.123669], [-0.879598, 4.700156, 15.673595], [-2.636512, 6.422511, 16.290955], [-0.879608, 2.51044, 16.784538], [-2.636683, 4.177205, 17.356532], [-0.879958, 5.841734, 17.901857], [0.87689, 6.412199, 0.303075], [-0.880185, 2.520921, 0.8484], [-2.63726, 4.187686, 1.420394], [2.633445, 5.831422, 1.913977], [0.87653, 7.553777, 2.531337], [-0.880577, 3.630482, 3.081263], [-2.637365, 5.313697, 3.623094], [-0.880422, 1.444411, 4.008963], [0.877365, 7.434305, 13.09108], [-0.879287, 3.678644, 13.08801], [-2.636367, 5.262688, 11.985196], [2.634299, 6.948737, 11.59576], [-2.636293, 3.072197, 11.05985], [-0.879676, 4.69969, 10.51775], [0.877101, 6.430099, 9.886192], [-0.87992, 2.517791, 9.393431], [-2.636948, 4.180335, 8.811501], [-0.880169, 5.823833, 8.31874], [0.876608, 7.554242, 7.687182], [-0.880575, 3.62593, 7.145081], [-2.637367, 5.305195, 6.609172], [-0.8805, 1.435438, 6.219736], [-2.637581, 3.019482, 5.116922], [-0.880432, 4.819628, 5.113852]]}}, {"cell": "Σ5(310) tilt boundary with one K", "site": "in place of one Co, 1.2 Å from site 4, 20 neighbours at 2.78–3.62 Å and the next at 3.89", "energy_from_the_grain_eV": -2.936, "dft_version": "0.2.0", "k_mesh": [5, 4, 2], "energy_eV": -489025.7867480196, "stress_GPa": [[-3.6318, -0.1703, 0.2057], [-0.1703, -2.1611, 1.6937], [0.2057, 1.6937, -4.3514]], "total_site_moment_bohr_magnetons": 184.62, "start_made_by": "relaxation in the learned potential PET-OMat", "start_angstrom": {"symbols": ["Co", "Co", "Co", "Co", "Co", "Co", "Co", "Co", "Co", "Co", "Co", "Co", "Co", "Co", "Co", "Co", "Co", "Co", "Co", "Co", "Co", "Co", "Co", "Co", "Co", "Co", "K", "Co", "Co", "Co", "Co", "Co", "Co", "Co", "Co", "Co", "Co", "Co", "Co", "Co", "Co", "Co", "Co", "Co", "Co", "Co", "Co", "Co", "Co", "Co", "Co", "Co", "Co", "Co", "Co", "Co", "Co", "Co", "Co", "Co", "Co", "Co", "Co", "Co", "Co", "Co", "Co", "Co", "Co", "Co", "Co", "Co", "Co", "Co", "Co", "Co", "Co", "Co", "Co", "Co", "Co", "Co", "Co", "Co", "Co", "Co", "Co", "Co", "Co", "Co", "Co", "Co", "Co", "Co", "Co", "Co"], "cell": [[3.5138, 5.555806, 0.0], [-7.0276, 5.555806, 0.0], [0.0, 1.111161, 18.178242]], "positions": [[-2.611209, 10.827207, 14.285814], [-0.863312, 6.966454, 14.624376], [-2.6147, 8.650045, 15.149161], [-4.355169, 4.741626, 15.703112], [-6.126699, 6.497055, 16.321871], [-0.855782, 8.135713, 16.783368], [-2.611695, 9.821111, 17.340169], [-4.362812, 5.939009, 17.892608], [-2.611729, 6.517309, 0.254928], [-0.860902, 8.196323, 0.800847], [-2.618326, 9.885632, 1.347148], [-0.852393, 5.981391, 1.84976], [-2.649271, 7.7225, 2.391284], [-0.865764, 9.358589, 2.971073], [-6.058788, 5.466399, 3.50743], [-0.974295, 7.141871, 3.903242], [-2.641279, 7.389332, 13.167609], [-0.870096, 9.198731, 13.167366], [-2.644922, 10.694044, 12.111022], [-0.880198, 6.845769, 11.727194], [-2.677402, 8.50699, 11.165973], [-4.429319, 4.552431, 10.639109], [-2.647471, 6.341606, 9.937189], [-0.910925, 7.940609, 9.554183], [-2.829241, 9.483415, 8.9638], [-4.535011, 5.512631, 8.5106], [-2.944424, 6.909529, 6.769084], [-1.061604, 8.929968, 7.402595], [-6.225314, 4.8833, 6.834246], [-0.141442, 7.31984, 5.94388], [-2.587292, 8.860208, 4.71353], [-4.340201, 4.821914, 5.23029], [0.902011, 5.276405, 14.268308], [-4.377447, 6.963305, 14.648015], [0.898852, 3.101504, 15.148286], [-4.372721, 10.302354, 15.708686], [0.899137, 6.494942, 16.302492], [-4.370572, 8.140431, 16.789907], [0.899994, 4.276056, 17.350612], [2.658764, 5.952963, 17.885725], [-6.121714, 6.537878, 0.286083], [-4.375067, 8.220489, 0.796331], [0.927622, 4.354663, 1.392603], [-4.358358, 6.002723, 1.867797], [0.986909, 2.16923, 2.495257], [-4.380314, 9.392622, 3.050572], [0.882044, 5.616137, 3.678044], [-4.277114, 7.148613, 4.051898], [-6.132428, 7.387804, 13.172699], [-4.387274, 9.19554, 13.180421], [0.863115, 5.159857, 12.097026], [-4.404955, 6.809792, 11.705229], [0.883066, 2.970339, 11.160082], [-4.406887, 10.146851, 10.67382], [-6.208591, 6.241111, 10.035067], [-4.473143, 7.869096, 9.492752], [0.96798, 4.10297, 8.981794], [2.612936, 5.735333, 8.36088], [0.902343, 1.686677, 7.862014], [-4.739305, 9.084889, 7.040461], [0.913229, 5.386168, 6.633837], [-5.937154, 6.772755, 5.56124], [0.861717, 3.401213, 4.897243], [2.734519, 5.034972, 5.120446], [-2.618137, 5.264977, 14.221265], [2.651305, 6.970127, 14.636189], [-2.612635, 3.100321, 15.146003], [-0.866021, 4.747613, 15.690048], [-2.609273, 6.476328, 16.296926], [-0.848529, 2.59392, 16.790556], [-2.601073, 4.260608, 17.356706], [-0.848685, 5.93465, 17.889095], [0.913399, 6.517624, 0.249386], [-0.821183, 2.647639, 0.836755], [-2.600318, 4.318945, 1.367434], [2.671591, 5.982122, 1.890271], [0.907413, 7.666493, 2.371397], [-0.771488, 3.862168, 3.007931], [-2.649518, 5.473349, 3.520667], [-0.765884, 1.623077, 3.931615], [0.886489, 7.406633, 13.154131], [-0.870966, 3.648462, 13.160172], [-2.630387, 5.176867, 12.015931], [2.643149, 6.845618, 11.735798], [-2.610431, 2.984761, 11.127709], [-0.85313, 4.622843, 10.576588], [0.901796, 6.314097, 10.050563], [-0.808057, 2.410082, 9.514005], [-2.596711, 4.130114, 8.970197], [-0.789492, 5.716807, 8.369262], [0.906568, 7.481277, 8.039401], [-0.403489, 3.551399, 7.241649], [-2.535192, 3.981376, 6.645175], [-1.17968, 1.685157, 6.168555], [-2.548452, 3.157847, 4.464116], [-0.974269, 5.035229, 5.210426]]}, "relaxed_by_dft_angstrom": {"symbols": ["Co", "Co", "Co", "Co", "Co", "Co", "Co", "Co", "Co", "Co", "Co", "Co", "Co", "Co", "Co", "Co", "Co", "Co", "Co", "Co", "Co", "Co", "Co", "Co", "Co", "Co", "K", "Co", "Co", "Co", "Co", "Co", "Co", "Co", "Co", "Co", "Co", "Co", "Co", "Co", "Co", "Co", "Co", "Co", "Co", "Co", "Co", "Co", "Co", "Co", "Co", "Co", "Co", "Co", "Co", "Co", "Co", "Co", "Co", "Co", "Co", "Co", "Co", "Co", "Co", "Co", "Co", "Co", "Co", "Co", "Co", "Co", "Co", "Co", "Co", "Co", "Co", "Co", "Co", "Co", "Co", "Co", "Co", "Co", "Co", "Co", "Co", "Co", "Co", "Co", "Co", "Co", "Co", "Co", "Co", "Co"], "cell": [[3.5138, 5.555806, 0.0], [-7.0276, 5.555806, 0.0], [0.0, 1.111161, 18.178242]], "positions": [[-2.611276, 10.812879, 14.294436], [-0.859289, 6.974287, 14.63], [-2.613156, 8.647615, 15.147394], [-4.354892, 4.750122, 15.703259], [-6.126224, 6.501469, 16.311643], [-0.858233, 8.137851, 16.786692], [-2.614694, 9.818925, 17.334223], [-4.367811, 5.93967, 17.892285], [-2.618815, 6.516439, 0.262971], [-0.871133, 8.189885, 0.801776], [-2.622098, 9.875518, 1.348933], [-0.869485, 5.976949, 1.861226], [-2.659007, 7.70306, 2.4316], [-0.873592, 9.336272, 2.972268], [-6.056701, 5.445201, 3.514481], [-0.977695, 7.129704, 3.932261], [-2.618737, 7.401222, 13.161739], [-0.850205, 9.214187, 13.188903], [-2.648895, 10.685109, 12.117623], [-0.86244, 6.884459, 11.679826], [-2.678217, 8.502268, 11.16526], [-4.413173, 4.56802, 10.67855], [-2.630828, 6.36352, 9.921857], [-0.886616, 7.979373, 9.53133], [-2.864004, 9.459224, 8.980734], [-4.571147, 5.460995, 8.541286], [-2.966874, 6.888738, 6.779667], [-1.046699, 8.942599, 7.355195], [-6.272974, 4.818076, 6.838793], [-0.142489, 7.316507, 5.9709], [-2.603651, 8.872766, 4.70092], [-4.384623, 4.782109, 5.237122], [0.902216, 5.281713, 14.269552], [-4.36563, 6.973174, 14.643021], [0.898148, 3.102874, 15.144374], [-4.376434, 10.309685, 15.700321], [0.896736, 6.495241, 16.305039], [-4.37108, 8.141634, 16.788532], [0.897086, 4.269705, 17.349029], [2.658257, 5.950457, 17.884573], [-6.119345, 6.531061, 0.284997], [-4.371577, 8.212144, 0.794032], [0.918979, 4.344563, 1.390217], [-4.360995, 5.9901, 1.881359], [0.969287, 2.153656, 2.487983], [-4.382961, 9.380519, 3.049235], [0.876085, 5.574182, 3.643896], [-4.325916, 7.165299, 4.073037], [-6.127774, 7.358528, 13.177634], [-4.402722, 9.184813, 13.199862], [0.865439, 5.184331, 12.095714], [-4.393448, 6.800477, 11.708807], [0.898129, 2.97544, 11.19386], [-4.409041, 10.147263, 10.701216], [-6.218716, 6.250081, 10.06108], [-4.494966, 7.838181, 9.503965], [1.024189, 4.095836, 8.980857], [2.627007, 5.751879, 8.353849], [0.907787, 1.673041, 7.862563], [-4.796973, 9.036673, 6.927421], [0.955726, 5.402158, 6.636199], [-5.960042, 6.742936, 5.605784], [0.847669, 3.405227, 4.852382], [2.720267, 5.032633, 5.092905], [-2.617809, 5.269956, 14.217129], [2.644546, 6.987237, 14.6377], [-2.613466, 3.107879, 15.143985], [-0.865036, 4.750155, 15.684249], [-2.610879, 6.476608, 16.297456], [-0.852331, 2.593083, 16.795046], [-2.604502, 4.25528, 17.356703], [-0.854317, 5.933644, 17.889966], [0.905644, 6.512137, 0.258566], [-0.830766, 2.640907, 0.830773], [-2.609622, 4.310782, 1.374467], [2.66917, 5.973194, 1.889929], [0.900071, 7.651863, 2.38573], [-0.801884, 3.844346, 3.008021], [-2.669635, 5.454311, 3.574677], [-0.764924, 1.60849, 3.929285], [0.880152, 7.417646, 13.15045], [-0.855676, 3.654461, 13.16351], [-2.584709, 5.191584, 12.008471], [2.644285, 6.863765, 11.732407], [-2.576106, 3.003441, 11.121316], [-0.810422, 4.642609, 10.562876], [0.9337, 6.344983, 10.042734], [-0.768974, 2.4458, 9.51804], [-2.557451, 4.172979, 8.958131], [-0.766532, 5.738746, 8.333931], [0.943504, 7.537365, 8.041358], [-0.380551, 3.561545, 7.241904], [-2.525888, 4.005327, 6.601148], [-1.211913, 1.778391, 6.143931], [-2.568638, 3.176421, 4.465771], [-0.927842, 5.007305, 5.227302]]}}, {"cell": "Σ5(310) tilt boundary with one K", "site": "in place of one Co, 0.2 Å from site 2, 14 neighbours at 2.68–2.97 Å and the next at 3.37", "energy_from_the_grain_eV": -2.482, "dft_version": "0.2.0", "k_mesh": [5, 4, 2], "energy_eV": -489025.5138812187, "stress_GPa": [[-2.5648, 0.1401, -0.0137], [0.1401, -1.573, -0.0356], [-0.0137, -0.0356, -2.6507]], "total_site_moment_bohr_magnetons": 184.62, "start_made_by": "relaxation in the learned potential PET-OMat", "start_angstrom": {"symbols": ["Co", "Co", "Co", "Co", "Co", "Co", "Co", "Co", "Co", "Co", "Co", "Co", "Co", "Co", "Co", "Co", "Co", "Co", "Co", "Co", "Co", "Co", "Co", "Co", "Co", "Co", "Co", "Co", "Co", "Co", "Co", "Co", "Co", "Co", "Co", "Co", "Co", "Co", "Co", "Co", "Co", "Co", "Co", "Co", "Co", "Co", "Co", "Co", "Co", "Co", "Co", "Co", "Co", "Co", "Co", "Co", "Co", "Co", "Co", "Co", "Co", "Co", "Co", "Co", "Co", "Co", "Co", "Co", "Co", "Co", "Co", "Co", "Co", "Co", "Co", "Co", "Co", "Co", "Co", "Co", "Co", "K", "Co", "Co", "Co", "Co", "Co", "Co", "Co", "Co", "Co", "Co", "Co", "Co", "Co", "Co"], "cell": [[3.5138, 5.555806, 0.0], [-7.0276, 5.555806, 0.0], [0.0, 1.111161, 18.178242]], "positions": [[-2.605737, 10.764071, 14.212136], [-0.899808, 6.871064, 14.599689], [-2.615432, 8.589977, 15.165406], [-4.434284, 4.693205, 15.782863], [-6.134552, 6.412635, 16.34874], [-0.892927, 8.041818, 16.833885], [-2.633751, 9.719973, 17.430284], [-4.396413, 5.840015, 17.964731], [-2.636981, 6.406103, 0.357089], [-0.879126, 8.072418, 0.887026], [-2.637651, 9.752341, 1.456475], [-0.875379, 5.839211, 1.945002], [-2.636798, 7.568337, 2.553672], [-0.879944, 9.198254, 3.097089], [-6.151672, 5.332023, 3.639199], [-0.878337, 7.015919, 4.008373], [-2.655337, 7.458866, 13.095772], [-0.806626, 9.173402, 13.093041], [-2.604648, 10.774711, 11.980922], [-0.899063, 6.883404, 11.587061], [-2.614339, 8.596915, 11.028183], [-4.434693, 4.69511, 10.420345], [-2.645643, 6.428946, 9.826361], [-0.893719, 8.053476, 9.354291], [-2.632768, 9.730039, 8.746489], [-4.394603, 5.826996, 8.2635], [-2.634566, 7.557106, 7.636331], [-0.876802, 9.184925, 7.113469], [-6.153832, 5.321755, 6.578386], [-0.866032, 7.005847, 6.199604], [-2.636644, 8.587863, 5.110695], [-4.395242, 4.836154, 5.106871], [1.043986, 5.2949, 14.257992], [-4.413104, 6.974982, 14.65345], [0.951245, 3.065195, 15.235566], [-4.327352, 10.239839, 15.763749], [0.875464, 6.415152, 16.352903], [-4.380884, 8.059664, 16.854218], [0.887961, 4.180974, 17.405199], [2.641399, 5.851911, 17.944814], [-6.153938, 6.418894, 0.336899], [-4.394022, 8.083967, 0.890431], [0.881174, 4.196623, 1.45215], [-4.397386, 5.841035, 1.944513], [0.875448, 2.012506, 2.551515], [-4.393674, 9.198468, 3.097839], [0.876884, 5.330534, 3.63655], [-4.39389, 7.017119, 4.009969], [-6.141007, 7.337112, 13.094643], [-4.466918, 9.204731, 13.091089], [1.039294, 5.30429, 11.929552], [-4.411904, 6.98645, 11.53081], [0.948736, 3.072671, 10.956751], [-4.325299, 10.239915, 10.441121], [-6.13381, 6.423731, 9.838382], [-4.379352, 8.072039, 9.332701], [0.887121, 4.19093, 8.772912], [2.6413, 5.838373, 8.287267], [0.871679, 2.012574, 7.666477], [-4.394475, 9.194394, 7.112426], [0.881809, 5.320236, 6.583945], [-4.403766, 7.010137, 6.203296], [0.877536, 3.033286, 5.108585], [2.632651, 4.837625, 5.10499], [-2.827315, 5.32429, 14.243244], [2.678181, 6.892922, 14.691657], [-2.733589, 3.034557, 15.214505], [-0.892883, 4.763265, 15.821335], [-2.646982, 6.415266, 16.358805], [-0.878384, 2.530746, 16.791928], [-2.647235, 4.171961, 17.405197], [-0.881443, 5.839319, 17.962746], [0.883398, 6.414833, 0.337308], [-0.878759, 2.521349, 0.874969], [-2.638017, 4.190881, 1.455965], [2.634727, 5.840352, 1.940829], [0.879709, 7.566181, 2.551119], [-0.87823, 3.642474, 3.092876], [-2.635364, 5.330193, 3.638018], [-0.879393, 1.461946, 4.011643], [0.873541, 7.339159, 13.095269], [-0.891399, 3.934969, 13.09703], [-2.822135, 5.335074, 11.94421], [2.676885, 6.903587, 11.493497], [-2.730079, 3.042873, 10.978179], [-0.893731, 4.763948, 10.38456], [0.873216, 6.427467, 9.833635], [-0.879115, 2.542535, 9.396062], [-2.646547, 4.183348, 8.770271], [-0.882983, 5.825407, 8.264079], [0.883866, 7.564781, 7.665919], [-0.878979, 3.633051, 7.127217], [-2.637812, 5.317717, 6.574341], [-0.879606, 1.450458, 6.2071], [-2.635552, 3.033519, 5.105783], [-0.876591, 4.83126, 5.110521]]}, "relaxed_by_dft_angstrom": {"symbols": ["Co", "Co", "Co", "Co", "Co", "Co", "Co", "Co", "Co", "Co", "Co", "Co", "Co", "Co", "Co", "Co", "Co", "Co", "Co", "Co", "Co", "Co", "Co", "Co", "Co", "Co", "Co", "Co", "Co", "Co", "Co", "Co", "Co", "Co", "Co", "Co", "Co", "Co", "Co", "Co", "Co", "Co", "Co", "Co", "Co", "Co", "Co", "Co", "Co", "Co", "Co", "Co", "Co", "Co", "Co", "Co", "Co", "Co", "Co", "Co", "Co", "Co", "Co", "Co", "Co", "Co", "Co", "Co", "Co", "Co", "Co", "Co", "Co", "Co", "Co", "Co", "Co", "Co", "Co", "Co", "Co", "K", "Co", "Co", "Co", "Co", "Co", "Co", "Co", "Co", "Co", "Co", "Co", "Co", "Co", "Co"], "cell": [[3.5138, 5.555806, 0.0], [-7.0276, 5.555806, 0.0], [0.0, 1.111161, 18.178242]], "positions": [[-2.592298, 10.775357, 14.217442], [-0.913278, 6.878696, 14.604072], [-2.615093, 8.599406, 15.16696], [-4.432794, 4.689511, 15.781546], [-6.127993, 6.414702, 16.357156], [-0.897782, 8.038231, 16.851798], [-2.63041, 9.718721, 17.437571], [-4.394289, 5.8411, 17.967875], [-2.636926, 6.404768, 0.361687], [-0.87826, 8.073164, 0.893183], [-2.636928, 9.753378, 1.460311], [-0.874836, 5.837785, 1.945964], [-2.635364, 7.567954, 2.560547], [-0.881128, 9.199167, 3.103687], [-6.152913, 5.334061, 3.637822], [-0.877353, 7.016661, 4.008406], [-2.670541, 7.45152, 13.096873], [-0.84693, 9.180689, 13.094234], [-2.588423, 10.784426, 11.973198], [-0.913496, 6.883171, 11.587591], [-2.61102, 8.603137, 11.027708], [-4.43333, 4.688444, 10.415985], [-2.649569, 6.42169, 9.830419], [-0.898824, 8.047772, 9.332464], [-2.628794, 9.728535, 8.736186], [-4.390229, 5.830584, 8.256912], [-2.63279, 7.552437, 7.627387], [-0.875763, 9.189015, 7.104047], [-6.154532, 5.3225, 6.578859], [-0.860516, 7.00923, 6.198797], [-2.635859, 8.592253, 5.106533], [-4.397089, 4.846957, 5.103871], [1.058235, 5.287123, 14.260579], [-4.410248, 7.007008, 14.660794], [0.95674, 3.07381, 15.236621], [-4.322298, 10.24797, 15.764984], [0.873151, 6.406112, 16.346342], [-4.375377, 8.064968, 16.874149], [0.89102, 4.185332, 17.413441], [2.643971, 5.85446, 17.945468], [-6.154438, 6.421927, 0.342939], [-4.392173, 8.084637, 0.897083], [0.879896, 4.195204, 1.453526], [-4.396742, 5.840106, 1.948919], [0.874633, 2.014082, 2.557166], [-4.392954, 9.200733, 3.103315], [0.877031, 5.327776, 3.634246], [-4.393862, 7.021507, 4.008481], [-6.106012, 7.331185, 13.094073], [-4.416153, 9.238541, 13.092543], [1.054788, 5.290983, 11.924682], [-4.407985, 7.015544, 11.526724], [0.954678, 3.075158, 10.951408], [-4.31693, 10.242921, 10.439107], [-6.12585, 6.422803, 9.829227], [-4.373554, 8.074172, 9.310848], [0.888976, 4.192461, 8.766735], [2.641961, 5.840684, 8.28741], [0.868613, 2.014694, 7.659662], [-4.394067, 9.196011, 7.105962], [0.882029, 5.314983, 6.587906], [-4.406636, 7.01632, 6.200472], [0.87531, 3.035058, 5.104373], [2.631546, 4.843793, 5.103893], [-2.847149, 5.316904, 14.242394], [2.683614, 6.910678, 14.686714], [-2.73645, 3.03338, 15.212904], [-0.897451, 4.757088, 15.802785], [-2.65246, 6.411504, 16.35576], [-0.87792, 2.527974, 16.804741], [-2.652634, 4.171499, 17.412691], [-0.885799, 5.836702, 17.961729], [0.883933, 6.410363, 0.335364], [-0.880229, 2.522174, 0.877982], [-2.638152, 4.189664, 1.459114], [2.633767, 5.840107, 1.94231], [0.879553, 7.565686, 2.555859], [-0.877948, 3.643131, 3.09996], [-2.63326, 5.327612, 3.63778], [-0.881317, 1.4629, 4.011754], [0.839199, 7.296276, 13.094268], [-0.895088, 3.86468, 13.097456], [-2.845404, 5.323596, 11.944267], [2.682852, 6.913153, 11.500075], [-2.736884, 3.035874, 10.973648], [-0.901224, 4.755312, 10.397468], [0.867686, 6.411737, 9.840274], [-0.880145, 2.535624, 9.385814], [-2.652944, 4.182563, 8.762367], [-0.888322, 5.82302, 8.263241], [0.88275, 7.559673, 7.669577], [-0.883032, 3.634243, 7.124994], [-2.637021, 5.318684, 6.5705], [-0.885001, 1.454504, 6.206695], [-2.635443, 3.037208, 5.103263], [-0.873065, 4.836224, 5.111583]]}}, {"cell": "Σ5(310) tilt boundary with one K", "site": "in place of one Co, 1.0 Å from site 6, 16 neighbours at 2.50–3.46 Å and the next at 3.60", "energy_from_the_grain_eV": -2.045, "dft_version": "0.2.0", "k_mesh": [5, 4, 2], "energy_eV": -489025.0176999554, "stress_GPa": [[-3.309, 0.0401, 0.4141], [0.0401, -2.4442, -1.0833], [0.4141, -1.0833, -3.2838]], "total_site_moment_bohr_magnetons": 184.72, "start_made_by": "relaxation in the learned potential PET-OMat", "start_angstrom": {"symbols": ["Co", "Co", "K", "Co", "Co", "Co", "Co", "Co", "Co", "Co", "Co", "Co", "Co", "Co", "Co", "Co", "Co", "Co", "Co", "Co", "Co", "Co", "Co", "Co", "Co", "Co", "Co", "Co", "Co", "Co", "Co", "Co", "Co", "Co", "Co", "Co", "Co", "Co", "Co", "Co", "Co", "Co", "Co", "Co", "Co", "Co", "Co", "Co", "Co", "Co", "Co", "Co", "Co", "Co", "Co", "Co", "Co", "Co", "Co", "Co", "Co", "Co", "Co", "Co", "Co", "Co", "Co", "Co", "Co", "Co", "Co", "Co", "Co", "Co", "Co", "Co", "Co", "Co", "Co", "Co", "Co", "Co", "Co", "Co", "Co", "Co", "Co", "Co", "Co", "Co", "Co", "Co", "Co", "Co", "Co", "Co"], "cell": [[3.5138, 5.555806, 0.0], [-7.0276, 5.555806, 0.0], [0.0, 1.111161, 18.178242]], "positions": [[-4.307491, 11.09484, 13.288069], [-0.878898, 6.91019, 14.56236], [-2.483155, 9.39896, 14.62587], [-4.231446, 4.933759, 16.001092], [-6.137431, 6.466029, 16.339607], [-0.862104, 8.160736, 16.885045], [-2.646852, 9.85363, 17.487091], [-4.367369, 5.961039, 18.046679], [-2.621817, 6.496343, 0.353256], [-0.876542, 8.150105, 0.918523], [-2.632728, 9.814024, 1.490903], [-0.883415, 5.890467, 1.982765], [-2.62935, 7.615412, 2.576748], [-0.872247, 9.239259, 3.124175], [-6.140223, 5.376994, 3.687881], [-0.869948, 7.056235, 4.04105], [-2.617366, 7.24071, 13.020697], [-0.591436, 9.063794, 12.695352], [-2.474151, 10.729064, 11.979804], [-0.805566, 6.855948, 11.529321], [-2.578418, 8.546517, 11.048385], [-4.305545, 4.602023, 10.421555], [-2.59393, 6.359475, 9.863707], [-0.837285, 7.990773, 9.357853], [-2.603405, 9.65537, 8.810071], [-4.350368, 5.76833, 8.290502], [-2.603907, 7.504235, 7.682517], [-0.852608, 9.144367, 7.134329], [-6.123578, 5.264415, 6.626533], [-0.852356, 6.967592, 6.229767], [-2.615197, 8.579865, 5.142755], [-4.380378, 4.827838, 5.138398], [0.680697, 5.210169, 14.251714], [-4.393828, 6.903796, 14.582079], [0.960593, 3.078302, 15.16237], [-4.543835, 10.475, 15.85593], [0.782969, 6.471261, 16.37567], [-4.37816, 8.137711, 16.816592], [0.8555, 4.224673, 17.424156], [2.613666, 5.919953, 17.997126], [-6.129389, 6.465075, 0.343451], [-4.399245, 8.129774, 0.897042], [0.877454, 4.245978, 1.486595], [-4.378462, 5.905134, 2.002322], [0.887126, 2.052592, 2.586522], [-4.386211, 9.234155, 3.1128], [0.895665, 5.37017, 3.672787], [-4.380162, 7.058919, 4.04869], [-6.227145, 7.245064, 13.172406], [-4.570449, 8.924655, 12.780026], [0.807501, 5.151483, 11.959521], [-4.387175, 6.811122, 11.524144], [0.876464, 2.939293, 11.017933], [-4.345214, 10.172694, 10.550009], [-6.099171, 6.310946, 9.852143], [-4.359628, 8.008405, 9.384965], [0.927811, 4.108268, 8.799364], [2.67548, 5.742308, 8.315367], [0.929591, 1.947921, 7.675565], [-4.356502, 9.139241, 7.13832], [0.913214, 5.26862, 6.623258], [-4.353209, 6.960971, 6.231285], [0.900152, 3.021353, 5.140498], [2.654501, 4.821757, 5.136936], [-2.682241, 5.21445, 14.215772], [2.591445, 7.183991, 14.847146], [-2.780121, 3.081121, 15.136564], [-0.967287, 4.669259, 15.768001], [-2.552061, 6.531166, 16.325383], [-0.900875, 2.580601, 16.94664], [-2.60586, 4.235743, 17.488416], [-0.890733, 5.895268, 17.995582], [0.852148, 6.470884, 0.384003], [-0.867536, 2.5751, 0.953268], [-2.625335, 4.258441, 1.513087], [2.643676, 5.894193, 1.980395], [0.883285, 7.613881, 2.587411], [-0.868399, 3.676445, 3.134653], [-2.62255, 5.377798, 3.699764], [-0.872634, 1.491307, 4.05066], [0.996546, 7.308396, 13.087479], [-0.867093, 3.62283, 13.075402], [-2.558687, 5.169033, 11.953866], [2.669016, 6.907713, 11.409995], [-2.553896, 2.950978, 10.964448], [-0.860421, 4.601407, 10.422104], [0.910044, 6.327964, 9.835195], [-0.832704, 2.446588, 9.281476], [-2.598502, 4.114301, 8.760259], [-0.849842, 5.756485, 8.285565], [0.906533, 7.505815, 7.663991], [-0.835088, 3.588517, 7.111143], [-2.607849, 5.270824, 6.601918], [-0.837308, 1.397503, 6.246287], [-2.612826, 3.02913, 5.144964], [-0.846103, 4.840716, 5.134474]]}, "relaxed_by_dft_angstrom": {"symbols": ["Co", "Co", "K", "Co", "Co", "Co", "Co", "Co", "Co", "Co", "Co", "Co", "Co", "Co", "Co", "Co", "Co", "Co", "Co", "Co", "Co", "Co", "Co", "Co", "Co", "Co", "Co", "Co", "Co", "Co", "Co", "Co", "Co", "Co", "Co", "Co", "Co", "Co", "Co", "Co", "Co", "Co", "Co", "Co", "Co", "Co", "Co", "Co", "Co", "Co", "Co", "Co", "Co", "Co", "Co", "Co", "Co", "Co", "Co", "Co", "Co", "Co", "Co", "Co", "Co", "Co", "Co", "Co", "Co", "Co", "Co", "Co", "Co", "Co", "Co", "Co", "Co", "Co", "Co", "Co", "Co", "Co", "Co", "Co", "Co", "Co", "Co", "Co", "Co", "Co", "Co", "Co", "Co", "Co", "Co", "Co"], "cell": [[3.5138, 5.555806, 0.0], [-7.0276, 5.555806, 0.0], [0.0, 1.111161, 18.178242]], "positions": [[-4.309696, 11.04681, 13.233488], [-0.862677, 6.92223, 14.567176], [-2.458611, 9.422743, 14.598784], [-4.203893, 4.931483, 16.000653], [-6.137168, 6.448883, 16.342683], [-0.860162, 8.167937, 16.911721], [-2.6361, 9.840339, 17.479813], [-4.359851, 5.952516, 18.037271], [-2.621366, 6.492534, 0.357654], [-0.868694, 8.152303, 0.930767], [-2.628304, 9.808989, 1.484565], [-0.88167, 5.888819, 1.979581], [-2.628755, 7.616662, 2.581153], [-0.870647, 9.241989, 3.131589], [-6.139666, 5.376341, 3.684602], [-0.86924, 7.058914, 4.040523], [-2.614831, 7.25534, 13.010062], [-0.528816, 9.064428, 12.716603], [-2.469236, 10.676528, 11.964374], [-0.803456, 6.895697, 11.529908], [-2.595104, 8.534866, 11.044686], [-4.291189, 4.609154, 10.429039], [-2.593741, 6.369737, 9.855884], [-0.839331, 8.000538, 9.346049], [-2.607115, 9.663047, 8.816128], [-4.35461, 5.773771, 8.295958], [-2.611989, 7.513221, 7.677145], [-0.85651, 9.154626, 7.132131], [-6.125386, 5.264642, 6.630913], [-0.86126, 6.987543, 6.230899], [-2.62023, 8.588116, 5.149423], [-4.382354, 4.831177, 5.138039], [0.717221, 5.196235, 14.282213], [-4.390717, 6.947083, 14.599076], [0.920263, 3.064016, 15.166954], [-4.537895, 10.447967, 15.861479], [0.782291, 6.470684, 16.371], [-4.373202, 8.136173, 16.838947], [0.846497, 4.21295, 17.427135], [2.612174, 5.911791, 17.9911], [-6.134356, 6.457949, 0.347101], [-4.400779, 8.133892, 0.90309], [0.874656, 4.242053, 1.484272], [-4.376505, 5.904959, 1.996185], [0.885203, 2.051599, 2.590549], [-4.385038, 9.232692, 3.119741], [0.897683, 5.368036, 3.670824], [-4.3798, 7.056178, 4.051169], [-6.228136, 7.222258, 13.183098], [-4.625558, 8.86804, 12.767852], [0.776945, 5.153842, 11.953431], [-4.388203, 6.807929, 11.54113], [0.863365, 2.943375, 11.01092], [-4.363166, 10.184101, 10.559469], [-6.104673, 6.317469, 9.866583], [-4.366688, 8.014019, 9.383862], [0.925814, 4.115388, 8.795028], [2.672014, 5.746947, 8.320824], [0.924187, 1.949002, 7.679829], [-4.362543, 9.146839, 7.138198], [0.912459, 5.274197, 6.618381], [-4.362544, 6.970921, 6.234583], [0.896879, 3.029897, 5.147237], [2.657018, 4.825282, 5.137595], [-2.660045, 5.2239, 14.217909], [2.588318, 7.124123, 14.837665], [-2.76638, 3.082098, 15.123376], [-0.967759, 4.654681, 15.765979], [-2.543472, 6.545585, 16.310139], [-0.907885, 2.566393, 16.942803], [-2.601315, 4.225918, 17.492888], [-0.891386, 5.891332, 17.99022], [0.859196, 6.461692, 0.389815], [-0.867797, 2.572712, 0.95119], [-2.622625, 4.256893, 1.509173], [2.645091, 5.886088, 1.980423], [0.887134, 7.611076, 2.593113], [-0.870383, 3.678182, 3.141645], [-2.624543, 5.37878, 3.694197], [-0.870302, 1.490472, 4.054018], [0.980102, 7.295511, 13.077707], [-0.889155, 3.61115, 13.104318], [-2.526499, 5.189359, 11.94952], [2.656167, 6.925858, 11.416173], [-2.549404, 2.965249, 10.961576], [-0.859515, 4.611311, 10.408305], [0.90146, 6.342456, 9.833421], [-0.837506, 2.448201, 9.276511], [-2.59799, 4.117429, 8.750859], [-0.850121, 5.766434, 8.27581], [0.908536, 7.508849, 7.653055], [-0.831401, 3.60027, 7.10663], [-2.610607, 5.274863, 6.602476], [-0.834731, 1.406739, 6.248803], [-2.609108, 3.035278, 5.146423], [-0.84845, 4.858381, 5.131297]]}}, {"cell": "clean Σ5(100) twist boundary", "dft_version": "0.2.0", "k_mesh": [4, 4, 2], "energy_eV": -513145.8008726877, "stress_GPa": [[2.1205, -0.0032, 0.052], [-0.0032, 2.1253, -0.1039], [0.052, -0.1039, 0.7762]], "total_site_moment_bohr_magnetons": 195.7, "start_made_by": "relaxation in the learned potential PET-OMat", "start_angstrom": {"symbols": ["Co", "Co", "Co", "Co", "Co", "Co", "Co", "Co", "Co", "Co", "Co", "Co", "Co", "Co", "Co", "Co", "Co", "Co", "Co", "Co", "Co", "Co", "Co", "Co", "Co", "Co", "Co", "Co", "Co", "Co", "Co", "Co", "Co", "Co", "Co", "Co", "Co", "Co", "Co", "Co", "Co", "Co", "Co", "Co", "Co", "Co", "Co", "Co", "Co", "Co", "Co", "Co", "Co", "Co", "Co", "Co", "Co", "Co", "Co", "Co", "Co", "Co", "Co", "Co", "Co", "Co", "Co", "Co", "Co", "Co", "Co", "Co", "Co", "Co", "Co", "Co", "Co", "Co", "Co", "Co", "Co", "Co", "Co", "Co", "Co", "Co", "Co", "Co", "Co", "Co", "Co", "Co", "Co", "Co", "Co", "Co", "Co", "Co", "Co", "Co"], "cell": [[7.453895, -2.484632, 0.0], [2.484632, 7.453895, 0.0], [0.041411, -0.082821, 18.012229]], "positions": [[7.555285, 2.411191, 14.566749], [2.457577, 2.412761, 14.564645], [2.53662, 4.83325, 14.547994], [4.999454, 2.428413, 14.39701], [7.508661, -0.006897, 14.579157], [8.761604, 3.664341, 16.238944], [3.777966, 3.635213, 16.248772], [6.243269, 1.19243, 16.242713], [1.264661, 1.160509, 16.253542], [1.291151, 3.660859, 16.351185], [2.486001, 7.464932, 0.010518], [7.440442, 0.000803, 0.009139], [7.444361, 2.511895, 0.010707], [2.500426, 2.479785, 0.010321], [2.503322, 4.995065, 0.011922], [1.223394, 1.243916, 1.786878], [1.245772, 3.738006, 1.681547], [8.720062, 3.747938, 1.788441], [3.739682, 3.717143, 1.787354], [6.204811, 1.275381, 1.787699], [2.422438, 2.496818, 3.469056], [2.486878, 4.914631, 3.468794], [2.488417, 7.46432, 3.637353], [7.458682, 0.075435, 3.467399], [7.521989, 2.493816, 3.467871], [2.769241, 5.7717, 12.472725], [7.165768, -0.792041, 12.474829], [6.664953, 2.788164, 12.49148], [8.703415, 1.23207, 12.642464], [3.291428, 2.215989, 12.460317], [6.980185, 1.015601, 10.80053], [1.482067, 2.015431, 10.790702], [8.460918, 2.968712, 10.796761], [2.963584, 3.974241, 10.785932], [7.464391, -2.47404, 10.688289], [8.698516, 1.25148, 9.016727], [3.215246, 2.239615, 9.018106], [2.741839, 5.705359, 9.016538], [7.203685, -0.715155, 9.016925], [6.733015, 2.747258, 9.015323], [2.964139, 3.974005, 7.240367], [4.972838, 2.495453, 7.345698], [6.980726, 1.01503, 7.238804], [1.48323, 2.018467, 7.239891], [8.462793, 2.970995, 7.239546], [7.170519, -0.787765, 5.558189], [6.658802, 2.782363, 5.558451], [8.699477, 1.253781, 5.389892], [3.285895, 2.209428, 5.559846], [2.773953, 5.778308, 5.559375], [2.586021, -0.073441, 14.566749], [7.426841, 4.897393, 14.564645], [5.021252, -0.136013, 14.547994], [2.514822, 7.397676, 14.39701], [5.024029, 4.962367, 14.579157], [3.792341, 1.17971, 16.238944], [6.262598, -1.33405, 16.248772], [3.758637, 6.161694, 16.242713], [6.233924, 3.645141, 16.253542], [6.260415, 6.145491, 16.351185], [4.970633, 2.495669, 0.010518], [4.95581, 4.970066, 0.009139], [2.475097, 0.027263, 0.010707], [7.469689, 4.964416, 0.010321], [4.987954, 0.025801, 0.011922], [6.192657, 3.728548, 1.786878], [6.215035, 6.222638, 1.681547], [3.750799, 1.263307, 1.788441], [6.224313, -1.25212, 1.787354], [3.720179, 6.244645, 1.787699], [7.391701, 4.98145, 3.469056], [4.97151, -0.054632, 3.468794], [4.973049, 2.495057, 3.637353], [4.97405, 5.044698, 3.467399], [2.552725, 0.009185, 3.467871], [5.253872, 0.802436, 12.472725], [4.681136, 4.177223, 12.474829], [1.69569, 0.303532, 12.49148], [3.734152, -1.252562, 12.642464], [8.260691, 4.700621, 12.460317], [4.495553, 5.984865, 10.80053], [6.451331, 4.500063, 10.790702], [3.491655, 0.48408, 10.796761], [5.448216, -0.995022, 10.785932], [4.979759, 2.495223, 10.688289], [3.729253, -1.233151, 9.016727], [8.184509, 4.724247, 9.018106], [5.226471, 0.736095, 9.016538], [4.719053, 4.254109, 9.016925], [1.763752, 0.262626, 9.015323], [5.448771, -0.995259, 7.240367], [7.45747, -2.473811, 7.345698], [4.496095, 5.984294, 7.238804], [6.452494, 4.503098, 7.239891], [3.49353, 0.486364, 7.239546], [4.685887, 4.181498, 5.558189], [1.689539, 0.297731, 5.558451], [3.730213, -1.230851, 5.389892], [8.255159, 4.69406, 5.559846], [5.258585, 0.809045, 5.559375]]}, "relaxed_by_dft_angstrom": {"symbols": ["Co", "Co", "Co", "Co", "Co", "Co", "Co", "Co", "Co", "Co", "Co", "Co", "Co", "Co", "Co", "Co", "Co", "Co", "Co", "Co", "Co", "Co", "Co", "Co", "Co", "Co", "Co", "Co", "Co", "Co", "Co", "Co", "Co", "Co", "Co", "Co", "Co", "Co", "Co", "Co", "Co", "Co", "Co", "Co", "Co", "Co", "Co", "Co", "Co", "Co", "Co", "Co", "Co", "Co", "Co", "Co", "Co", "Co", "Co", "Co", "Co", "Co", "Co", "Co", "Co", "Co", "Co", "Co", "Co", "Co", "Co", "Co", "Co", "Co", "Co", "Co", "Co", "Co", "Co", "Co", "Co", "Co", "Co", "Co", "Co", "Co", "Co", "Co", "Co", "Co", "Co", "Co", "Co", "Co", "Co", "Co", "Co", "Co", "Co", "Co"], "cell": [[7.453895, -2.484632, 0.0], [2.484632, 7.453895, 0.0], [0.041411, -0.082821, 18.012229]], "positions": [[7.574829, 2.418711, 14.557733], [2.432145, 2.408647, 14.555177], [2.541164, 4.8124, 14.54188], [4.997622, 2.438359, 14.390403], [7.501468, 0.018266, 14.568661], [8.760157, 3.667073, 16.238679], [3.775393, 3.638, 16.252567], [6.242209, 1.196888, 16.241998], [1.262055, 1.164891, 16.256473], [1.288668, 3.663792, 16.35432], [2.48478, 7.466717, 0.010639], [7.432556, 0.006865, 0.010212], [7.447611, 2.520779, 0.010316], [2.496038, 2.474037, 0.010935], [2.510206, 4.99364, 0.011153], [1.222444, 1.245851, 1.785334], [1.245297, 3.739597, 1.678866], [8.720533, 3.748169, 1.787261], [3.738557, 3.717602, 1.785328], [6.205424, 1.27712, 1.787202], [2.399749, 2.491655, 3.476951], [2.492056, 4.89271, 3.477289], [2.486952, 7.46588, 3.64385], [7.45224, 0.099365, 3.477366], [7.544876, 2.500732, 3.477572], [2.786984, 5.782823, 12.481741], [7.147217, -0.809918, 12.484297], [6.650999, 2.804309, 12.497594], [8.710272, 1.224636, 12.649071], [3.307243, 2.195138, 12.470813], [6.981502, 1.012804, 10.800795], [1.482753, 2.0117, 10.786907], [8.463848, 2.965188, 10.797476], [2.965526, 3.969527, 10.783001], [7.465246, -2.477787, 10.685154], [8.699212, 1.249433, 9.016606], [3.215365, 2.22967, 9.017033], [2.750897, 5.702629, 9.016929], [7.196454, -0.715217, 9.016311], [6.736006, 2.75362, 9.016092], [2.965117, 3.972084, 7.241911], [4.973826, 2.494118, 7.348379], [6.981194, 1.015268, 7.239984], [1.482923, 2.017292, 7.241917], [8.464552, 2.970443, 7.240043], [7.152775, -0.802818, 5.550295], [6.644372, 2.799658, 5.549956], [8.699845, 1.251672, 5.383395], [3.301175, 2.189917, 5.549879], [2.793218, 5.792469, 5.549673], [2.605566, -0.06592, 14.557733], [7.401409, 4.893279, 14.555177], [5.025795, -0.156864, 14.54188], [2.51299, 7.407622, 14.390403], [5.016837, 4.987529, 14.568661], [3.790894, 1.182442, 16.238679], [6.260024, -1.331263, 16.252567], [3.757577, 6.166151, 16.241998], [6.231318, 3.649522, 16.256473], [6.257931, 6.148423, 16.35432], [4.969412, 2.497453, 0.010639], [4.947925, 4.976129, 0.010212], [2.478348, 0.036147, 0.010316], [7.465301, 4.958669, 0.010935], [4.994838, 0.024376, 0.011153], [6.191707, 3.730483, 1.785334], [6.21456, 6.224229, 1.678866], [3.751269, 1.263538, 1.787261], [6.223189, -1.251661, 1.785328], [3.720792, 6.246383, 1.787202], [7.369012, 4.976286, 3.476951], [4.976688, -0.076554, 3.477289], [4.971583, 2.496616, 3.64385], [4.967609, 5.068629, 3.477366], [2.575613, 0.016101, 3.477572], [5.271616, 0.813559, 12.481741], [4.662586, 4.159346, 12.484297], [1.681735, 0.319677, 12.497594], [3.741009, -1.259995, 12.649071], [8.276506, 4.679769, 12.470813], [4.49687, 5.982068, 10.800795], [6.452016, 4.496331, 10.786907], [3.494584, 0.480557, 10.797476], [5.450158, -0.999736, 10.783001], [4.980614, 2.491477, 10.685154], [3.729948, -1.235199, 9.016606], [8.184628, 4.714302, 9.017033], [5.235528, 0.733366, 9.016929], [4.711823, 4.254047, 9.016311], [1.766742, 0.268989, 9.016092], [5.449749, -0.99718, 7.241911], [7.458458, -2.475146, 7.348379], [4.496562, 5.984532, 7.239984], [6.452186, 4.501924, 7.241917], [3.495288, 0.485811, 7.240043], [4.668143, 4.166445, 5.550295], [1.675108, 0.315026, 5.549956], [3.730581, -1.232959, 5.383395], [8.270438, 4.674549, 5.549879], [5.27785, 0.823206, 5.549673]]}}, {"cell": "Σ5(100) twist boundary with one K", "site": "in place of one Co, with the grains slid, 10 neighbours at 2.43–2.86 Å and the next at 3.12", "energy_from_the_grain_eV": -1.937, "dft_version": "0.2.0", "k_mesh": [4, 4, 2], "energy_eV": -509552.1881967723, "stress_GPa": [[-0.9948, 0.2205, -0.5593], [0.2205, 0.4195, -0.0162], [-0.5593, -0.0162, -2.1302]], "total_site_moment_bohr_magnetons": 193.0, "start_made_by": "relaxation in the learned potential PET-OMat", "start_angstrom": {"symbols": ["Co", "Co", "Co", "Co", "Co", "Co", "Co", "Co", "Co", "Co", "Co", "Co", "Co", "Co", "Co", "Co", "Co", "Co", "Co", "Co", "Co", "Co", "Co", "Co", "Co", "Co", "Co", "Co", "Co", "Co", "Co", "Co", "Co", "Co", "Co", "Co", "Co", "Co", "Co", "Co", "Co", "Co", "Co", "Co", "Co", "Co", "K", "Co", "Co", "Co", "Co", "Co", "Co", "Co", "Co", "Co", "Co", "Co", "Co", "Co", "Co", "Co", "Co", "Co", "Co", "Co", "Co", "Co", "Co", "Co", "Co", "Co", "Co", "Co", "Co", "Co", "Co", "Co", "Co", "Co", "Co", "Co", "Co", "Co", "Co", "Co", "Co", "Co", "Co", "Co", "Co", "Co", "Co", "Co", "Co", "Co", "Co", "Co", "Co", "Co"], "cell": [[7.453895, -2.484632, 0.0], [2.484632, 7.453895, 0.0], [0.041411, -0.082821, 18.012229]], "positions": [[7.882357, 2.702493, 14.412281], [2.792467, 2.718689, 14.570982], [2.892477, 5.067762, 14.606257], [5.250888, 2.615608, 14.491714], [7.789031, 0.166829, 14.568071], [9.028599, 3.898138, 16.244746], [4.091694, 3.868309, 16.334863], [6.57603, 1.432608, 16.225682], [1.587262, 1.389631, 16.203361], [1.566678, 3.919455, 16.281267], [2.81144, 7.703178, -0.027452], [7.746678, 0.260287, -0.00477], [7.754374, 2.756486, -0.007954], [2.750088, 2.702084, -0.03612], [2.796794, 5.250159, -0.040798], [1.518176, 1.441937, 1.78003], [1.548216, 3.984747, 1.67796], [9.019241, 4.006704, 1.694966], [4.022089, 3.972423, 1.601003], [6.549979, 1.546426, 1.797057], [2.667549, 2.736924, 3.436444], [2.916634, 5.127268, 3.401015], [2.703084, 7.6168, 3.575104], [7.723251, 0.236729, 3.4281], [8.088283, 2.83777, 3.477795], [2.394083, 5.563053, 12.492254], [6.812855, -0.979729, 12.655248], [6.415103, 2.509734, 12.501926], [8.473141, 1.054642, 12.579725], [2.956137, 1.939349, 12.481663], [6.676682, 0.764339, 10.844963], [1.169714, 1.766848, 10.866607], [8.148503, 2.731667, 10.742658], [2.693062, 3.758541, 10.822542], [7.152403, -2.677768, 10.809798], [8.420018, 1.003591, 9.063682], [2.915316, 1.999073, 9.078453], [2.461938, 5.506758, 9.081091], [6.92879, -0.942361, 9.081419], [6.412331, 2.508268, 9.025085], [2.704411, 3.759581, 7.338525], [4.596888, 2.217069, 7.40569], [6.696616, 0.684346, 7.372812], [1.243822, 1.789133, 7.236391], [8.221647, 2.789637, 7.41476], [6.940691, -0.834774, 5.439665], [6.373905, 2.488756, 5.303397], [8.80927, 0.957054, 5.362913], [3.124146, 1.858066, 5.564448], [2.279763, 5.669494, 5.568811], [2.922794, 0.214169, 14.412202], [7.758892, 5.206181, 14.559816], [5.380845, 0.105316, 14.601629], [2.76366, 7.588847, 14.488674], [5.305871, 5.127093, 14.570456], [4.065372, 1.405083, 16.255094], [6.571286, -1.091207, 16.32388], [4.09413, 6.399986, 16.211354], [6.562969, 3.875495, 16.214843], [6.548741, 6.403384, 16.275407], [5.3051, 2.716132, -0.007551], [5.285096, 5.230989, -0.018397], [2.774, 0.251846, -0.030935], [7.742952, 5.204193, -0.014825], [5.289206, 0.260551, -0.007514], [6.542558, 3.978081, 1.792536], [6.499042, 6.481265, 1.706135], [3.978236, 1.463018, 1.681693], [6.518148, -1.012195, 1.693492], [4.05607, 6.485111, 1.766506], [7.685417, 5.317882, 3.489731], [5.30674, 0.245415, 3.35576], [5.009073, 2.772827, 3.313675], [5.275932, 5.213137, 3.438365], [2.881168, 0.264487, 3.618461], [4.886578, 0.593746, 12.484826], [4.331972, 3.982705, 12.657524], [1.448891, 0.025546, 12.508733], [3.505042, -1.440713, 12.57693], [7.913778, 4.41877, 12.472543], [4.187476, 5.724711, 10.863746], [6.135676, 4.239178, 10.841985], [3.177255, 0.249315, 10.767077], [5.178064, -1.212458, 10.816487], [4.66652, 2.289314, 10.785432], [3.404744, -1.494371, 9.082553], [7.901645, 4.498978, 9.084397], [4.934346, 0.519412, 9.089791], [4.398996, 4.005033, 9.068188], [1.439218, 0.035837, 9.079366], [5.174348, -1.21121, 7.403084], [7.193873, -2.632845, 7.362196], [4.127653, 5.718389, 7.274817], [6.133893, 4.312502, 7.388427], [3.154564, 0.214542, 7.383405], [4.005183, 4.101495, 5.294855], [1.44942, 0.027797, 5.563454], [3.355351, -1.612066, 5.546174], [8.034034, 4.70768, 5.62995], [4.777938, 0.214191, 5.537746]]}, "relaxed_by_dft_angstrom": {"symbols": ["Co", "Co", "Co", "Co", "Co", "Co", "Co", "Co", "Co", "Co", "Co", "Co", "Co", "Co", "Co", "Co", "Co", "Co", "Co", "Co", "Co", "Co", "Co", "Co", "Co", "Co", "Co", "Co", "Co", "Co", "Co", "Co", "Co", "Co", "Co", "Co", "Co", "Co", "Co", "Co", "Co", "Co", "Co", "Co", "Co", "Co", "K", "Co", "Co", "Co", "Co", "Co", "Co", "Co", "Co", "Co", "Co", "Co", "Co", "Co", "Co", "Co", "Co", "Co", "Co", "Co", "Co", "Co", "Co", "Co", "Co", "Co", "Co", "Co", "Co", "Co", "Co", "Co", "Co", "Co", "Co", "Co", "Co", "Co", "Co", "Co", "Co", "Co", "Co", "Co", "Co", "Co", "Co", "Co", "Co", "Co", "Co", "Co", "Co", "Co"], "cell": [[7.453895, -2.484632, 0.0], [2.484632, 7.453895, 0.0], [0.041411, -0.082821, 18.012229]], "positions": [[7.885773, 2.693572, 14.415171], [2.811786, 2.745574, 14.568548], [2.916347, 5.093139, 14.605772], [5.246954, 2.605183, 14.500652], [7.799754, 0.134952, 14.57896], [9.033943, 3.898116, 16.249201], [4.100479, 3.867482, 16.340029], [6.583272, 1.428355, 16.230493], [1.59404, 1.389969, 16.196835], [1.577923, 3.92018, 16.286833], [2.815703, 7.697884, -0.03118], [7.75328, 0.253785, -0.005213], [7.754635, 2.752121, -0.004439], [2.750568, 2.707355, -0.036977], [2.806821, 5.253042, -0.040894], [1.506941, 1.447469, 1.779925], [1.548494, 3.979166, 1.652339], [9.040666, 4.002189, 1.68757], [4.034374, 3.985276, 1.590346], [6.524554, 1.538314, 1.809455], [2.578702, 2.804942, 3.475704], [2.997156, 5.163599, 3.404877], [2.69634, 7.619572, 3.577676], [7.68175, 0.204751, 3.426147], [8.191589, 2.782776, 3.46156], [2.361652, 5.571157, 12.49784], [6.813811, -0.978462, 12.655462], [6.430046, 2.482481, 12.501959], [8.475872, 1.068945, 12.575709], [2.91849, 1.938398, 12.478251], [6.670603, 0.766752, 10.840895], [1.164254, 1.771473, 10.863061], [8.137825, 2.731875, 10.731409], [2.684572, 3.762973, 10.811909], [7.136738, -2.678729, 10.796235], [8.421802, 1.000112, 9.061756], [2.917788, 2.007771, 9.083047], [2.447146, 5.510239, 9.085761], [6.925035, -0.94265, 9.085712], [6.406053, 2.497267, 9.030378], [2.707002, 3.75386, 7.339712], [4.623672, 2.22958, 7.365514], [6.704509, 0.705195, 7.332696], [1.247737, 1.770749, 7.278786], [8.198457, 2.784142, 7.38901], [6.974286, -0.830148, 5.438549], [6.411539, 2.523959, 5.174946], [8.775544, 0.945372, 5.42126], [3.110614, 1.873074, 5.570159], [2.261525, 5.641028, 5.570117], [2.921959, 0.205218, 14.410172], [7.778046, 5.230483, 14.556952], [5.402506, 0.129587, 14.598884], [2.760417, 7.57833, 14.494174], [5.321611, 5.090984, 14.581194], [4.070734, 1.405132, 16.256775], [6.577142, -1.09354, 16.324997], [4.104283, 6.395812, 16.213473], [6.570603, 3.869697, 16.208752], [6.561106, 6.401249, 16.277838], [5.305863, 2.707692, 0.000266], [5.30623, 5.214901, -0.017988], [2.774948, 0.244292, -0.037261], [7.739687, 5.205108, -0.011351], [5.287511, 0.265814, -0.005214], [6.553626, 3.954477, 1.822231], [6.507608, 6.472541, 1.699812], [3.952906, 1.450313, 1.671863], [6.512459, -1.021306, 1.679837], [4.073272, 6.49736, 1.757816], [7.727603, 5.311848, 3.48436], [5.282683, 0.244199, 3.363354], [4.843949, 2.736023, 3.331953], [5.322176, 5.183996, 3.430049], [2.854636, 0.267176, 3.622742], [4.852678, 0.602152, 12.490135], [4.330832, 3.98776, 12.658815], [1.461579, 0.002048, 12.495647], [3.507951, -1.4222, 12.574105], [7.879654, 4.418482, 12.469772], [4.179665, 5.721429, 10.861697], [6.129479, 4.23577, 10.84388], [3.176577, 0.252954, 10.750912], [5.169565, -1.206148, 10.805831], [4.661499, 2.2883, 10.780134], [3.410664, -1.494374, 9.088719], [7.883429, 4.503004, 9.080078], [4.934815, 0.528777, 9.080763], [4.402161, 4.007067, 9.072817], [1.435858, 0.025625, 9.084853], [5.167024, -1.215808, 7.407246], [7.185053, -2.632255, 7.375819], [4.120024, 5.731418, 7.299172], [6.112409, 4.298987, 7.357751], [3.161968, 0.220914, 7.392422], [4.058289, 4.140045, 5.352186], [1.462389, 0.007416, 5.57471], [3.355289, -1.57533, 5.543428], [8.029737, 4.749877, 5.646474], [4.793778, 0.227898, 5.577736]]}}, {"cell": "Σ5(100) twist boundary with one K", "site": "in place of one Co, 0.2 Å from site 5, 12 neighbours at 2.63–2.92 Å and the next at 3.22", "energy_from_the_grain_eV": -1.835, "dft_version": "0.2.0", "k_mesh": [4, 4, 2], "energy_eV": -509552.0575392278, "stress_GPa": [[-0.2838, -0.1368, -0.3684], [-0.1368, -0.3661, 0.0779], [-0.3684, 0.0779, -2.483]], "total_site_moment_bohr_magnetons": 192.91, "start_made_by": "relaxation in the learned potential PET-OMat", "start_angstrom": {"symbols": ["Co", "Co", "Co", "Co", "Co", "Co", "Co", "Co", "Co", "Co", "Co", "Co", "Co", "Co", "Co", "Co", "Co", "Co", "Co", "Co", "Co", "Co", "Co", "Co", "Co", "Co", "Co", "Co", "Co", "Co", "Co", "Co", "Co", "Co", "Co", "Co", "Co", "Co", "Co", "Co", "Co", "Co", "Co", "Co", "Co", "Co", "Co", "Co", "Co", "Co", "Co", "Co", "Co", "K", "Co", "Co", "Co", "Co", "Co", "Co", "Co", "Co", "Co", "Co", "Co", "Co", "Co", "Co", "Co", "Co", "Co", "Co", "Co", "Co", "Co", "Co", "Co", "Co", "Co", "Co", "Co", "Co", "Co", "Co", "Co", "Co", "Co", "Co", "Co", "Co", "Co", "Co", "Co", "Co", "Co", "Co", "Co", "Co", "Co", "Co"], "cell": [[7.453895, -2.484632, 0.0], [2.484632, 7.453895, 0.0], [0.041411, -0.082821, 18.012229]], "positions": [[7.733023, 2.548253, 14.535972], [2.42466, 2.154861, 14.590647], [2.658939, 4.388324, 14.3468], [5.01782, 2.449084, 14.397871], [7.599255, 0.228898, 14.515438], [8.723423, 3.604143, 16.422722], [3.809451, 3.580635, 16.318438], [6.340062, 1.230623, 16.256808], [1.392171, 1.190885, 16.447805], [1.375898, 3.66713, 16.374669], [2.543642, 7.45092, 0.036645], [7.509921, 0.030009, 0.066048], [7.498839, 2.503401, 0.069205], [2.57136, 2.456289, 0.077525], [2.566344, 4.95512, 0.072918], [1.286765, 1.221895, 1.809873], [1.309914, 3.735977, 1.741789], [8.785041, 3.731143, 1.822396], [3.808923, 3.699233, 1.827451], [6.267235, 1.263698, 1.858603], [2.457666, 2.477417, 3.486099], [2.571741, 4.871484, 3.517762], [2.520986, 7.448993, 3.655454], [7.532808, 0.068376, 3.485197], [7.610587, 2.499086, 3.524852], [2.680596, 5.641409, 12.321478], [7.029546, -0.665214, 12.414202], [6.603214, 2.788368, 12.496441], [8.619549, 1.220163, 12.544632], [3.251191, 2.323132, 12.462174], [6.873489, 1.043564, 10.748511], [1.419292, 2.053175, 10.73337], [8.369254, 2.973373, 10.721901], [2.925025, 3.986545, 10.695918], [7.416688, -2.434897, 10.773196], [8.623914, 1.270678, 8.983096], [3.15548, 2.250214, 8.970967], [2.68356, 5.754881, 9.005162], [7.131907, -0.698789, 9.004242], [6.657408, 2.783625, 8.97192], [2.894959, 4.008875, 7.249593], [4.911459, 2.534919, 7.32565], [6.916885, 1.036539, 7.216385], [1.410547, 2.038927, 7.230966], [8.397027, 2.997776, 7.240714], [7.065925, -0.775429, 5.536267], [6.587286, 2.832533, 5.545885], [8.65939, 1.261218, 5.396273], [3.241275, 2.223661, 5.576799], [2.711393, 5.821712, 5.570332], [2.982055, -0.094089, 14.481781], [7.180577, 4.88039, 14.461065], [5.285487, -0.256847, 14.512522], [2.582618, 7.304158, 14.350159], [4.925956, 5.02913, 14.614275], [3.912909, 1.137008, 16.297564], [6.283447, -1.265265, 16.421351], [3.886274, 6.071938, 16.436166], [6.252402, 3.65459, 16.292871], [6.335255, 6.134622, 16.397792], [5.039028, 2.478859, 0.060571], [5.016769, 4.947183, 0.077502], [2.577234, 0.011473, 0.07371], [7.503248, 4.950181, 0.077019], [5.073869, 0.022439, 0.073885], [6.255721, 3.702294, 1.838044], [6.283109, 6.221415, 1.74227], [3.821754, 1.249998, 1.845161], [6.293602, -1.266076, 1.805519], [3.781816, 6.231061, 1.83007], [7.432118, 4.969765, 3.482208], [5.062033, -0.100968, 3.523194], [5.004996, 2.482155, 3.674281], [5.040432, 5.045595, 3.487689], [2.63395, 0.008254, 3.514889], [5.129968, 0.847079, 12.472522], [4.64968, 4.219411, 12.480371], [1.801372, 0.400802, 12.412837], [3.696698, -1.248626, 12.557931], [8.10717, 4.697691, 12.346002], [4.444286, 6.012417, 10.769266], [6.376409, 4.495448, 10.722726], [3.438512, 0.540079, 10.732629], [5.368771, -0.958545, 10.715366], [4.914899, 2.527953, 10.667693], [3.65787, -1.205326, 8.988825], [8.132869, 4.745674, 9.003779], [5.173951, 0.773658, 8.971199], [4.643178, 4.284178, 8.977671], [1.685312, 0.29529, 9.005328], [5.385556, -0.97182, 7.247833], [7.398207, -2.43741, 7.336249], [4.427205, 6.016024, 7.220603], [6.389235, 4.532184, 7.231597], [3.418277, 0.506299, 7.234792], [4.584807, 4.200327, 5.542098], [1.614447, 0.350741, 5.535847], [3.689281, -1.223937, 5.393873], [8.214685, 4.70209, 5.571264], [5.191999, 0.848168, 5.576255]]}, "relaxed_by_dft_angstrom": {"symbols": ["Co", "Co", "Co", "Co", "Co", "Co", "Co", "Co", "Co", "Co", "Co", "Co", "Co", "Co", "Co", "Co", "Co", "Co", "Co", "Co", "Co", "Co", "Co", "Co", "Co", "Co", "Co", "Co", "Co", "Co", "Co", "Co", "Co", "Co", "Co", "Co", "Co", "Co", "Co", "Co", "Co", "Co", "Co", "Co", "Co", "Co", "Co", "Co", "Co", "Co", "Co", "Co", "Co", "K", "Co", "Co", "Co", "Co", "Co", "Co", "Co", "Co", "Co", "Co", "Co", "Co", "Co", "Co", "Co", "Co", "Co", "Co", "Co", "Co", "Co", "Co", "Co", "Co", "Co", "Co", "Co", "Co", "Co", "Co", "Co", "Co", "Co", "Co", "Co", "Co", "Co", "Co", "Co", "Co", "Co", "Co", "Co", "Co", "Co", "Co"], "cell": [[7.453895, -2.484632, 0.0], [2.484632, 7.453895, 0.0], [0.041411, -0.082821, 18.012229]], "positions": [[7.732394, 2.576063, 14.53143], [2.449483, 2.104106, 14.608237], [2.653659, 4.354729, 14.320156], [5.028834, 2.449842, 14.379115], [7.640617, 0.23009, 14.499266], [8.724637, 3.618297, 16.418311], [3.806257, 3.586314, 16.325793], [6.345707, 1.225989, 16.276547], [1.379924, 1.177525, 16.450748], [1.370881, 3.667174, 16.375959], [2.537289, 7.4554, 0.063583], [7.511914, 0.035213, 0.074978], [7.494075, 2.50398, 0.085462], [2.56816, 2.465508, 0.089949], [2.556602, 4.957929, 0.085467], [1.278761, 1.227888, 1.813847], [1.304204, 3.738045, 1.738701], [8.778525, 3.735574, 1.824871], [3.799435, 3.704863, 1.822512], [6.26258, 1.267748, 1.856942], [2.454986, 2.484909, 3.490038], [2.565636, 4.876162, 3.520129], [2.511371, 7.45652, 3.667276], [7.526814, 0.07626, 3.489144], [7.596308, 2.502413, 3.523201], [2.639459, 5.608104, 12.307117], [7.012906, -0.66233, 12.413462], [6.610094, 2.765959, 12.481179], [8.596072, 1.227119, 12.520227], [3.223658, 2.378117, 12.461016], [6.860316, 1.038654, 10.738508], [1.418497, 2.06343, 10.727301], [8.363328, 2.966559, 10.699682], [2.931744, 3.994117, 10.678219], [7.414213, -2.431675, 10.768776], [8.625173, 1.266013, 8.978487], [3.156633, 2.252675, 8.966794], [2.686866, 5.757239, 9.004863], [7.134247, -0.702903, 9.00065], [6.653529, 2.774553, 8.965722], [2.90121, 4.00355, 7.249833], [4.91384, 2.531432, 7.319682], [6.921069, 1.031918, 7.213576], [1.416356, 2.03408, 7.226614], [8.40221, 2.994805, 7.239714], [7.076691, -0.775896, 5.539169], [6.597821, 2.822172, 5.552514], [8.669285, 1.260119, 5.396072], [3.241599, 2.218659, 5.573991], [2.708893, 5.814619, 5.575624], [3.012114, -0.127274, 14.467416], [7.190647, 4.91247, 14.46057], [5.327718, -0.238564, 14.526924], [2.608865, 7.271359, 14.344963], [4.904179, 5.025948, 14.641291], [3.914117, 1.137935, 16.317727], [6.299644, -1.277317, 16.412704], [3.876963, 6.081647, 16.456679], [6.260277, 3.657274, 16.303066], [6.333182, 6.135264, 16.411564], [5.038474, 2.482787, 0.056402], [5.020197, 4.947267, 0.094675], [2.574346, 0.014122, 0.089526], [7.500456, 4.956839, 0.089925], [5.070503, 0.026323, 0.087663], [6.250345, 3.708504, 1.837899], [6.277774, 6.223148, 1.738464], [3.815558, 1.254208, 1.840791], [6.287389, -1.261795, 1.808122], [3.774522, 6.23503, 1.831897], [7.425863, 4.974964, 3.488228], [5.053437, -0.091911, 3.52314], [4.99575, 2.489124, 3.677144], [5.036481, 5.047567, 3.487839], [2.625558, 0.013471, 3.513737], [5.087045, 0.826261, 12.473411], [4.675751, 4.24725, 12.487371], [1.838226, 0.418639, 12.413903], [3.701334, -1.253465, 12.533315], [8.094403, 4.693219, 12.345677], [4.449438, 6.01017, 10.769042], [6.382659, 4.490264, 10.710881], [3.438664, 0.549317, 10.71503], [5.359837, -0.957245, 10.701761], [4.908651, 2.531013, 10.670009], [3.659916, -1.209874, 8.986303], [8.138023, 4.743692, 9.002583], [5.169878, 0.775562, 8.966226], [4.65129, 4.2842, 8.975926], [1.684575, 0.29048, 9.00421], [5.390292, -0.976188, 7.246008], [7.401679, -2.441615, 7.332913], [4.432359, 6.011728, 7.216109], [6.39342, 4.527851, 7.228523], [3.424408, 0.504139, 7.235093], [4.590327, 4.200173, 5.541518], [1.625551, 0.334731, 5.54414], [3.698648, -1.22509, 5.392581], [8.214369, 4.701515, 5.571442], [5.194171, 0.841201, 5.578386]]}}, {"cell": "Σ5(100) twist boundary with one K", "site": "in place of one Co, 0.0 Å from site 5, 12 neighbours at 2.72–2.89 Å and the next at 3.23", "energy_from_the_grain_eV": -1.825, "dft_version": "0.2.0", "k_mesh": [4, 4, 2], "energy_eV": -509552.0477844374, "stress_GPa": [[-0.2802, -0.0058, 0.0482], [-0.0058, -0.2733, -0.1076], [0.0482, -0.1076, -2.4715]], "total_site_moment_bohr_magnetons": 192.93, "start_made_by": "relaxation in the learned potential PET-OMat", "start_angstrom": {"symbols": ["Co", "Co", "Co", "Co", "Co", "Co", "Co", "Co", "Co", "Co", "Co", "Co", "Co", "Co", "Co", "Co", "Co", "Co", "Co", "Co", "Co", "Co", "K", "Co", "Co", "Co", "Co", "Co", "Co", "Co", "Co", "Co", "Co", "Co", "Co", "Co", "Co", "Co", "Co", "Co", "Co", "Co", "Co", "Co", "Co", "Co", "Co", "Co", "Co", "Co", "Co", "Co", "Co", "Co", "Co", "Co", "Co", "Co", "Co", "Co", "Co", "Co", "Co", "Co", "Co", "Co", "Co", "Co", "Co", "Co", "Co", "Co", "Co", "Co", "Co", "Co", "Co", "Co", "Co", "Co", "Co", "Co", "Co", "Co", "Co", "Co", "Co", "Co", "Co", "Co", "Co", "Co", "Co", "Co", "Co", "Co", "Co", "Co", "Co", "Co"], "cell": [[7.453895, -2.484632, 0.0], [2.484632, 7.453895, 0.0], [0.041411, -0.082821, 18.012229]], "positions": [[7.584291, 2.424377, 14.538555], [2.429864, 2.402096, 14.536681], [2.545559, 4.811916, 14.526195], [4.99903, 2.440473, 14.365968], [7.507302, 0.015775, 14.556935], [8.763746, 3.670634, 16.217371], [3.784555, 3.634606, 16.206021], [6.238088, 1.200373, 16.192309], [1.26384, 1.16028, 16.236311], [1.292714, 3.665065, 16.302832], [2.487218, 7.467371, -0.001929], [7.443571, 0.039582, -0.042304], [7.436025, 2.522345, -0.043527], [2.512794, 2.472844, -0.042894], [2.504431, 4.962484, -0.039758], [1.304763, 1.297983, 1.605639], [1.248561, 3.739982, 1.659203], [8.639503, 3.696547, 1.607278], [3.712948, 3.670182, 1.750705], [6.235218, 1.325251, 1.756104], [2.298442, 2.303277, 3.485735], [2.512201, 4.571151, 3.597868], [2.486278, 7.462147, 3.678599], [7.43914, 0.412011, 3.594187], [7.648011, 2.683119, 3.483826], [2.787651, 5.792637, 12.485284], [7.141847, -0.805319, 12.487672], [6.651727, 2.811135, 12.496202], [8.709105, 1.22886, 12.647952], [3.303969, 2.204018, 12.466485], [6.983955, 1.013712, 10.818293], [1.478023, 2.015989, 10.801488], [8.465399, 2.97408, 10.813658], [2.960072, 3.98358, 10.799848], [7.464468, -2.470318, 10.70401], [8.697492, 1.257036, 9.057469], [3.220544, 2.233056, 9.069247], [2.747282, 5.72427, 9.039306], [7.197312, -0.721645, 9.038365], [6.729189, 2.764861, 9.067706], [2.994811, 3.97109, 7.314085], [4.974032, 2.501582, 7.381666], [6.950235, 1.03076, 7.310468], [1.49274, 2.040655, 7.306697], [8.452904, 2.961219, 7.303493], [7.135489, -0.663913, 5.672207], [6.647945, 2.747469, 5.562844], [8.698886, 1.255854, 5.488478], [3.299766, 2.258564, 5.564907], [2.808835, 5.663151, 5.671983], [2.605834, -0.067565, 14.544455], [7.404673, 4.893335, 14.542473], [5.035868, -0.163763, 14.520415], [2.513437, 7.409015, 14.385604], [5.016104, 4.99209, 14.551978], [3.796955, 1.188174, 16.189784], [6.266566, -1.331693, 16.232299], [3.755841, 6.166849, 16.220206], [6.230569, 3.642324, 16.209483], [6.261996, 6.150103, 16.30303], [4.971611, 2.497581, -0.029526], [4.949359, 4.963471, -0.044463], [2.513498, 0.028334, -0.040996], [7.436122, 4.967857, -0.041144], [4.999009, 0.039551, -0.042068], [6.144958, 3.758117, 1.750576], [6.21803, 6.223488, 1.660937], [3.802043, 1.236171, 1.754786], [6.174005, -1.169126, 1.606203], [3.775651, 6.166198, 1.607237], [7.050245, 4.955311, 3.598892], [5.165493, -0.181937, 3.489635], [4.971512, 2.499828, 3.646699], [4.782344, 5.172237, 3.48486], [2.895845, 0.03277, 3.596226], [5.268231, 0.818078, 12.477961], [4.661286, 4.168117, 12.481789], [1.677695, 0.331539, 12.503346], [3.73909, -1.254929, 12.648105], [8.277426, 4.684942, 12.473135], [4.493255, 5.992652, 10.817059], [6.456968, 4.506758, 10.80363], [3.486363, 0.483628, 10.814996], [5.450698, -0.995745, 10.797659], [4.98026, 2.499227, 10.714477], [3.72806, -1.227448, 9.057529], [8.197572, 4.723765, 9.03956], [5.238328, 0.74734, 9.06915], [4.706631, 4.25577, 9.068201], [1.75136, 0.274222, 9.037807], [5.432974, -0.978321, 7.307855], [7.458344, -2.468444, 7.281456], [4.512147, 5.981719, 7.30362], [6.443329, 4.479226, 7.314181], [3.502662, 0.523425, 7.310638], [4.729848, 4.175869, 5.565593], [1.807957, 0.340101, 5.670517], [3.729872, -1.225714, 5.489642], [8.137088, 4.66864, 5.674142], [5.217398, 0.82841, 5.56371]]}, "relaxed_by_dft_angstrom": {"symbols": ["Co", "Co", "Co", "Co", "Co", "Co", "Co", "Co", "Co", "Co", "Co", "Co", "Co", "Co", "Co", "Co", "Co", "Co", "Co", "Co", "Co", "Co", "K", "Co", "Co", "Co", "Co", "Co", "Co", "Co", "Co", "Co", "Co", "Co", "Co", "Co", "Co", "Co", "Co", "Co", "Co", "Co", "Co", "Co", "Co", "Co", "Co", "Co", "Co", "Co", "Co", "Co", "Co", "Co", "Co", "Co", "Co", "Co", "Co", "Co", "Co", "Co", "Co", "Co", "Co", "Co", "Co", "Co", "Co", "Co", "Co", "Co", "Co", "Co", "Co", "Co", "Co", "Co", "Co", "Co", "Co", "Co", "Co", "Co", "Co", "Co", "Co", "Co", "Co", "Co", "Co", "Co", "Co", "Co", "Co", "Co", "Co", "Co", "Co", "Co"], "cell": [[7.453895, -2.484632, 0.0], [2.484632, 7.453895, 0.0], [0.041411, -0.082821, 18.012229]], "positions": [[7.57403, 2.423203, 14.54206], [2.435116, 2.406505, 14.535079], [2.54186, 4.816947, 14.524023], [4.998153, 2.43687, 14.363155], [7.504154, 0.019957, 14.553805], [8.762054, 3.67346, 16.214842], [3.781948, 3.637852, 16.208463], [6.238186, 1.200425, 16.200845], [1.262964, 1.163743, 16.2325], [1.291824, 3.665511, 16.305655], [2.485477, 7.469443, -0.036667], [7.445674, 0.041581, -0.055801], [7.435192, 2.518948, -0.059944], [2.51186, 2.480003, -0.058988], [2.500271, 4.964379, -0.053352], [1.294744, 1.288717, 1.605991], [1.246987, 3.741854, 1.654581], [8.648992, 3.709516, 1.607001], [3.712251, 3.682209, 1.738805], [6.233945, 1.317506, 1.740066], [2.301942, 2.279344, 3.47715], [2.493664, 4.571156, 3.60381], [2.486915, 7.463992, 3.676365], [7.454132, 0.417503, 3.599208], [7.644484, 2.711525, 3.47602], [2.780918, 5.785967, 12.479665], [7.152014, -0.801351, 12.485044], [6.6592, 2.805138, 12.495579], [8.707268, 1.233079, 12.650421], [3.300944, 2.20477, 12.465209], [6.983627, 1.012588, 10.819349], [1.479643, 2.014789, 10.807775], [8.465769, 2.973412, 10.814848], [2.96272, 3.981353, 10.801862], [7.466079, -2.472213, 10.70828], [8.699115, 1.253957, 9.05955], [3.223663, 2.237323, 9.072138], [2.748909, 5.725707, 9.039467], [7.199469, -0.728363, 9.039537], [6.728239, 2.755587, 9.069832], [3.003635, 3.97216, 7.327804], [4.974004, 2.499528, 7.37783], [6.942677, 1.023802, 7.324475], [1.495874, 2.046479, 7.317638], [8.45172, 2.95041, 7.31666], [7.142064, -0.650636, 5.674673], [6.673901, 2.713564, 5.572874], [8.698137, 1.25541, 5.505002], [3.273618, 2.288333, 5.572899], [2.803093, 5.644728, 5.676207], [2.605961, -0.065372, 14.543682], [7.403622, 4.895087, 14.537739], [5.031137, -0.151262, 14.521638], [2.514082, 7.406987, 14.373318], [5.01568, 4.989012, 14.551702], [3.794402, 1.189968, 16.196332], [6.265011, -1.329719, 16.227606], [3.755085, 6.168628, 16.218813], [6.230353, 3.646195, 16.213989], [6.2611, 6.150553, 16.305647], [4.970675, 2.500269, -0.023446], [4.953264, 4.964612, -0.060616], [2.511928, 0.027153, -0.055108], [7.43514, 4.972539, -0.054694], [4.992622, 0.041071, -0.057716], [6.155774, 3.760251, 1.737875], [6.216636, 6.225877, 1.654046], [3.790418, 1.238443, 1.741608], [6.18444, -1.175807, 1.607256], [3.763759, 6.178514, 1.606472], [7.049195, 4.976798, 3.602538], [5.187289, -0.172065, 3.476953], [4.974638, 2.498983, 3.674701], [4.757225, 5.16723, 3.474913], [2.892961, 0.014023, 3.598937], [5.266336, 0.811751, 12.475244], [4.665265, 4.171656, 12.482004], [1.685829, 0.318682, 12.498861], [3.737486, -1.252466, 12.650414], [8.275002, 4.690736, 12.469549], [4.494492, 5.990002, 10.819417], [6.457965, 4.504231, 10.807614], [3.4881, 0.483865, 10.814744], [5.452586, -0.997013, 10.80204], [4.981577, 2.498038, 10.721856], [3.730132, -1.230212, 9.05958], [8.203121, 4.721729, 9.040428], [5.233136, 0.746767, 9.071465], [4.715172, 4.25147, 9.07094], [1.748897, 0.271514, 9.038229], [5.425842, -0.979217, 7.319409], [7.458975, -2.470182, 7.287178], [4.521744, 5.976645, 7.315075], [6.448724, 4.468817, 7.327312], [3.500336, 0.529579, 7.32492], [4.761401, 4.200128, 5.572883], [1.825958, 0.330967, 5.674203], [3.732358, -1.227029, 5.504803], [8.121223, 4.670217, 5.676436], [5.187005, 0.799489, 5.572989]]}}], "run_times": ["r²SCAN equation of state in the DFT code (1 atoms): 20 s on 16 vCPUs (Intel Xeon).", "vibrations with the learned potential PET-OMat (108 atoms): 93 s on 16 vCPUs (AMD EPYC).", "search for sites, and vibrations, with the learned potential PET-OMat, 4 runs (88 to 108 atoms): 110 to 325 s each on 16 vCPUs (AMD EPYC).", "r²SCAN relaxation, 2 runs (108 atoms): 507 to 1,280 s each on 16 vCPUs (AMD EPYC, Intel Xeon).", "search for the boundary's structure with the learned potential PET-OMat, 3 runs (88 to 100 atoms): 51 to 63 s each on 16 vCPUs (AMD EPYC).", "r²SCAN relaxation, 13 runs (88 to 100 atoms): 666 to 12,519 s each on 60 vCPUs (AMD EPYC, Intel Xeon)."]}